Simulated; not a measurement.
{"material": "Ni in Au at 550 K", "family": "solutes at the grain boundaries of liners, plugs and other chip metals", "design": {"metal": "Au", "solute": "Ni", "kelvin": 550}, "subject": "A solute's segregation to high-angle grain boundaries of a metal", "method": "The DFT code: r²SCAN with PAW at 420 eV and Gaussian smearing of 0.2 eV, extrapolated to none, with spin where the host is Co, and a starting spin on solutes that may keep one. One solute lies in a crystal of 96 to 128 atoms, or at one of three high-angle boundaries in a periodic bicrystal of 80 to 112. The learned potential PET-OMat (or PET-MAD, for Ti, and for O and F in Co, Mo and W) picks up to four sites at each, and DFT relaxes them. The boundaries' widths, the harmonic vibrations and the thermal expansion come from such a potential. White and Coghlan's isotherm combines the sites. Each energy is corrected, from DFT's stress, for the strain that the cell would release if the grain could swell or the boundary widen. The boundary's stiffness is the potential's.", "check_against_measurements": {"summary": "No usable free energy of one solute was found measured in any of these metals, so the checks are on others. On fourteen pairs in Cu, Ni, Al, Pt and Nb, the change between two solutes was 0.28 eV off, against 0.46 for predicting no change, and on ten in Fe it was 0.55 against 0.35, mostly since P and S were 1.1 and 0.7 eV too strong, with nearly every large change in the right direction. The measured values were about 0.6 of ours, so the error grows with the strength. Four pairs in hcp metals were checked, which is too few for a verdict. Ca and Y in Mg (−0.37 and −0.25 eV) were near the −0.32 and −0.27 that we derived from single boundaries' profiles (Mouhib 2024, whose own value from the peak is about −0.16, and Robson 2016). Co and Cr in Zr were too strong by 1.2 and 0.5 eV, against tracer diffusion's −0.07 and 0 (Corvalán Moya 2007), and the cause is unchecked. In an as-grown Ru film, which needn't be at equilibrium, one impurity that segregates in our calculation wasn't enriched at the boundaries (Wang and co-workers). Nothing checks the deepest site or the added volume, and the clean boundaries' energies, which the reports print, failed a check against hot metals, by threefold in W and Mo.", "properties": {"free energy of segregation to the boundaries": {"bar": "unchecked", "least_change_taken_as_resolved": "0.7 eV"}}, "failed": {"a clean boundary's energy": "an error in a change of 0.60 in the logarithm, against a bar of 0.30 and 0.50 for predicting no change"}}, "limits": "Three ordered boundaries stand for a polycrystal's. The sites fill independently, so solutes neither attract nor repel one another, beyond their own images 5 to 10 Å away. Whether the solute would dissolve or precipitate isn't tested. A site is set aside if the boundary rebuilds around it and stays so without the solute. In the small cell one grain can slide about 1 Å towards a solute. Such sites are kept, and their number is rough. A solute with no preference comes out near −0.05 eV, since the sites that are counted can make several monolayers. The boundaries in Ti, hcp Co and Au include twins or other boundaries of low energy, since some that are more general rebuild in the potential. r²SCAN in the DFT code gives hcp Co a fault of −75 mJ/m², against a measured 27 (Korner 1983), and magnetises Pd, which is held nonmagnetic here. The causes are unchecked. A solute with spin starts from one state in each cell, and no lower one is sought. In test cells of non-magnetic metals, of which only Cu's had a grain boundary, other starts lowered none by more than 0.13 eV, except Co in Au (0.7 eV). At the twist boundaries of Ti and hcp Co, the k-mesh lacks some of the cell's symmetry along its long axis, which the DFT code may warn of. The effect wasn't measured.", "values": [{"property": "volume that one dissolved atom adds", "value": -6.48, "unit": "Å³"}, {"property": "free energy of segregation to the boundaries", "value": -0.138, "unit": "eV"}, {"property": "segregation energy at the deepest site that was calculated", "value": 0.011, "unit": "eV"}], "free_energy_of_segregation_eV_by_kelvin": {"400": -0.074, "500": -0.116, "600": -0.161, "700": -0.207, "800": -0.255, "900": -0.304}, "report": "Au is fcc here, with a = 4.124 Å and a bulk modulus of 153 GPa.\nIn the grain, Ni (in place of one Au, 12 neighbours at 2.85 Å and the next at 4.13) changes the volume by -6.48 Å³, or -37% of one Au atom's. The learned potential PET-OMat relaxed that cell, and r²SCAN's forces on it were too small to ask for a further step.\nThe energy to move one Ni from the grain to each site, without vibrations, so that a negative one attracts it. The learned potential PET-OMat picked and first relaxed these sites, and r²SCAN in the DFT code relaxed them further wherever its forces asked for that. A site's number names a place in that clean boundary, and is the same for every solute in this metal. Its count can take in other sites that are nearly alike.\n  Σ9(221) tilt, clean 0.28 J/m² at 0 K:\n    +0.03 eV, counted as 15.7 sites/nm² (in place of one Au, 0.0 Å from site 9, with like sites only 2.92 Å apart, 12 neighbours at 2.76–2.89 Å and the next at 4.07)\n    +0.05 eV, counted as 7.8 sites/nm² (in place of one Au, 0.1 Å from site 1, with like sites only 2.92 Å apart, 10 neighbours at 2.59–2.91 Å and the next at 4.00)\n    +0.12 eV, counted as 7.8 sites/nm² (in place of one Au, 0.1 Å from site 6, with like sites only 2.92 Å apart, 11 neighbours at 2.77–2.90 Å and the next at 4.11)\n    +0.13 eV, counted as 7.8 sites/nm² (interstitial, with like sites only 2.91 Å apart, 8 neighbours at 2.45–2.63 Å and the next at 3.57)\n  Σ11(113) tilt, clean 0.12 J/m² at 0 K:\n    +0.02 eV, counted as 21.3 sites/nm² (in place of one Au, 0.0 Å from site 4, with like sites only 2.86 Å apart, 12 neighbours at 2.79–2.95 Å and the next at 4.03)\n    +0.08 eV, counted as 14.2 sites/nm² (in place of one Au, 0.1 Å from site 1, with like sites only 2.75 Å apart, 11 neighbours at 2.64–2.99 Å and the next at 3.98)\n    +0.27 eV, counted as 7.1 sites/nm² (in place of one Au, 0.1 Å from site 3, with like sites only 2.92 Å apart, 12 neighbours at 2.85–3.01 Å and the next at 4.20)\n  Σ5(100) twist, clean 0.32 J/m² at 0 K:\n    +0.01 eV, counted as 4.7 sites/nm² (in place of one Au, 0.0 Å from site 5, 12 neighbours at 2.79–2.89 Å and the next at 4.07)\n    +0.02 eV, counted as 18.8 sites/nm² (in place of one Au, 0.1 Å from site 4, with like sites only 2.85 Å apart, 12 neighbours at 2.78–3.15 Å and the next at 4.13)\n    +0.05 eV, counted as 18.8 sites/nm² (in place of one Au, 0.3 Å from site 1, with like sites only 2.70 Å apart, 9 neighbours at 2.55–2.81 Å and the next at 3.29)\n    +0.22 eV, counted as 9.4 sites/nm² (interstitial, 9 neighbours at 2.48–2.75 Å and the next at 3.47)\nTo the three boundaries together, at 550 K and a quarter of a monolayer, the free energy of segregation is -0.14 eV. It would be -0.02 without the vibrations and thermal expansion, which are the learned potential's, on the structures that it relaxed.", "cells": [{"cell": "clean grain", "dft_version": "0.2.0", "k_mesh": [6, 6, 6], "energy_eV": -1421658.4147126144, "stress_GPa": [[-0.0061, 0.0, 0.0], [0.0, -0.0061, 0.0], [0.0, 0.0, -0.0061]], "total_site_moment_bohr_magnetons": 0.0, "start_made_by": "the ideal lattice", "start_angstrom": {"symbols": ["Au", "Au", "Au", "Au", "Au", "Au", "Au", "Au", "Au", "Au", "Au", "Au", "Au", "Au", "Au", "Au", "Au", "Au", "Au", "Au", "Au", "Au", "Au", "Au", "Au", "Au", "Au", "Au", "Au", "Au", "Au", "Au", "Au", "Au", "Au", "Au", "Au", "Au", "Au", "Au", "Au", "Au", "Au", "Au", "Au", "Au", "Au", "Au", "Au", "Au", "Au", "Au", "Au", "Au", "Au", "Au", "Au", "Au", "Au", "Au", "Au", "Au", "Au", "Au", "Au", "Au", "Au", "Au", "Au", "Au", "Au", "Au", "Au", "Au", "Au", "Au", "Au", "Au", "Au", "Au", "Au", "Au", "Au", "Au", "Au", "Au", "Au", "Au", "Au", "Au", "Au", "Au", "Au", "Au", "Au", "Au", "Au", "Au", "Au", "Au", "Au", "Au", "Au", "Au", "Au", "Au", "Au", "Au"], "cell": [[12.3729, 0.0, 0.0], [0.0, 12.3729, 0.0], [0.0, 0.0, 12.3729]], "positions": [[0.0, 0.0, 0.0], [0.0, 2.06215, 2.06215], [2.06215, 0.0, 2.06215], [2.06215, 2.06215, 0.0], [0.0, 0.0, 4.1243], [0.0, 2.06215, 6.18645], [2.06215, 0.0, 6.18645], [2.06215, 2.06215, 4.1243], [0.0, 0.0, 8.2486], [0.0, 2.06215, 10.31075], [2.06215, 0.0, 10.31075], [2.06215, 2.06215, 8.2486], [0.0, 4.1243, 0.0], [0.0, 6.18645, 2.06215], [2.06215, 4.1243, 2.06215], [2.06215, 6.18645, 0.0], [0.0, 4.1243, 4.1243], [0.0, 6.18645, 6.18645], [2.06215, 4.1243, 6.18645], [2.06215, 6.18645, 4.1243], [0.0, 4.1243, 8.2486], [0.0, 6.18645, 10.31075], [2.06215, 4.1243, 10.31075], [2.06215, 6.18645, 8.2486], [0.0, 8.2486, 0.0], [0.0, 10.31075, 2.06215], [2.06215, 8.2486, 2.06215], [2.06215, 10.31075, 0.0], [0.0, 8.2486, 4.1243], [0.0, 10.31075, 6.18645], [2.06215, 8.2486, 6.18645], [2.06215, 10.31075, 4.1243], [0.0, 8.2486, 8.2486], [0.0, 10.31075, 10.31075], [2.06215, 8.2486, 10.31075], [2.06215, 10.31075, 8.2486], [4.1243, 0.0, 0.0], [4.1243, 2.06215, 2.06215], [6.18645, 0.0, 2.06215], [6.18645, 2.06215, 0.0], [4.1243, 0.0, 4.1243], [4.1243, 2.06215, 6.18645], [6.18645, 0.0, 6.18645], [6.18645, 2.06215, 4.1243], [4.1243, 0.0, 8.2486], [4.1243, 2.06215, 10.31075], [6.18645, 0.0, 10.31075], [6.18645, 2.06215, 8.2486], [4.1243, 4.1243, 0.0], [4.1243, 6.18645, 2.06215], [6.18645, 4.1243, 2.06215], [6.18645, 6.18645, 0.0], [4.1243, 4.1243, 4.1243], [4.1243, 6.18645, 6.18645], [6.18645, 4.1243, 6.18645], [6.18645, 6.18645, 4.1243], [4.1243, 4.1243, 8.2486], [4.1243, 6.18645, 10.31075], [6.18645, 4.1243, 10.31075], [6.18645, 6.18645, 8.2486], [4.1243, 8.2486, 0.0], [4.1243, 10.31075, 2.06215], [6.18645, 8.2486, 2.06215], [6.18645, 10.31075, 0.0], [4.1243, 8.2486, 4.1243], [4.1243, 10.31075, 6.18645], [6.18645, 8.2486, 6.18645], [6.18645, 10.31075, 4.1243], [4.1243, 8.2486, 8.2486], [4.1243, 10.31075, 10.31075], [6.18645, 8.2486, 10.31075], [6.18645, 10.31075, 8.2486], [8.2486, 0.0, 0.0], [8.2486, 2.06215, 2.06215], [10.31075, 0.0, 2.06215], [10.31075, 2.06215, 0.0], [8.2486, 0.0, 4.1243], [8.2486, 2.06215, 6.18645], [10.31075, 0.0, 6.18645], [10.31075, 2.06215, 4.1243], [8.2486, 0.0, 8.2486], [8.2486, 2.06215, 10.31075], [10.31075, 0.0, 10.31075], [10.31075, 2.06215, 8.2486], [8.2486, 4.1243, 0.0], [8.2486, 6.18645, 2.06215], [10.31075, 4.1243, 2.06215], [10.31075, 6.18645, 0.0], [8.2486, 4.1243, 4.1243], [8.2486, 6.18645, 6.18645], [10.31075, 4.1243, 6.18645], [10.31075, 6.18645, 4.1243], [8.2486, 4.1243, 8.2486], [8.2486, 6.18645, 10.31075], [10.31075, 4.1243, 10.31075], [10.31075, 6.18645, 8.2486], [8.2486, 8.2486, 0.0], [8.2486, 10.31075, 2.06215], [10.31075, 8.2486, 2.06215], [10.31075, 10.31075, 0.0], [8.2486, 8.2486, 4.1243], [8.2486, 10.31075, 6.18645], [10.31075, 8.2486, 6.18645], [10.31075, 10.31075, 4.1243], [8.2486, 8.2486, 8.2486], [8.2486, 10.31075, 10.31075], [10.31075, 8.2486, 10.31075], [10.31075, 10.31075, 8.2486]]}, "relaxed_by_dft_angstrom": {"symbols": ["Au", "Au", "Au", "Au", "Au", "Au", "Au", "Au", "Au", "Au", "Au", "Au", "Au", "Au", "Au", "Au", "Au", "Au", "Au", "Au", "Au", "Au", "Au", "Au", "Au", "Au", "Au", "Au", "Au", "Au", "Au", "Au", "Au", "Au", "Au", "Au", "Au", "Au", "Au", "Au", "Au", "Au", "Au", "Au", "Au", "Au", "Au", "Au", "Au", "Au", "Au", "Au", "Au", "Au", "Au", "Au", "Au", "Au", "Au", "Au", "Au", "Au", "Au", "Au", "Au", "Au", "Au", "Au", "Au", "Au", "Au", "Au", "Au", "Au", "Au", "Au", "Au", "Au", "Au", "Au", "Au", "Au", "Au", "Au", "Au", "Au", "Au", "Au", "Au", "Au", "Au", "Au", "Au", "Au", "Au", "Au", "Au", "Au", "Au", "Au", "Au", "Au", "Au", "Au", "Au", "Au", "Au", "Au"], "cell": [[12.3729, 0.0, 0.0], [0.0, 12.3729, 0.0], [0.0, 0.0, 12.3729]], "positions": [[0.0, 0.0, 0.0], [0.0, 2.06215, 2.06215], [2.06215, 0.0, 2.06215], [2.06215, 2.06215, 0.0], [0.0, 0.0, 4.1243], [0.0, 2.06215, 6.18645], [2.06215, 0.0, 6.18645], [2.06215, 2.06215, 4.1243], [0.0, 0.0, 8.2486], [0.0, 2.06215, 10.31075], [2.06215, 0.0, 10.31075], [2.06215, 2.06215, 8.2486], [0.0, 4.1243, 0.0], [0.0, 6.18645, 2.06215], [2.06215, 4.1243, 2.06215], [2.06215, 6.18645, 0.0], [0.0, 4.1243, 4.1243], [0.0, 6.18645, 6.18645], [2.06215, 4.1243, 6.18645], [2.06215, 6.18645, 4.1243], [0.0, 4.1243, 8.2486], [0.0, 6.18645, 10.31075], [2.06215, 4.1243, 10.31075], [2.06215, 6.18645, 8.2486], [0.0, 8.2486, 0.0], [0.0, 10.31075, 2.06215], [2.06215, 8.2486, 2.06215], [2.06215, 10.31075, 0.0], [0.0, 8.2486, 4.1243], [0.0, 10.31075, 6.18645], [2.06215, 8.2486, 6.18645], [2.06215, 10.31075, 4.1243], [0.0, 8.2486, 8.2486], [0.0, 10.31075, 10.31075], [2.06215, 8.2486, 10.31075], [2.06215, 10.31075, 8.2486], [4.1243, 0.0, 0.0], [4.1243, 2.06215, 2.06215], [6.18645, 0.0, 2.06215], [6.18645, 2.06215, 0.0], [4.1243, 0.0, 4.1243], [4.1243, 2.06215, 6.18645], [6.18645, 0.0, 6.18645], [6.18645, 2.06215, 4.1243], [4.1243, 0.0, 8.2486], [4.1243, 2.06215, 10.31075], [6.18645, 0.0, 10.31075], [6.18645, 2.06215, 8.2486], [4.1243, 4.1243, 0.0], [4.1243, 6.18645, 2.06215], [6.18645, 4.1243, 2.06215], [6.18645, 6.18645, 0.0], [4.1243, 4.1243, 4.1243], [4.1243, 6.18645, 6.18645], [6.18645, 4.1243, 6.18645], [6.18645, 6.18645, 4.1243], [4.1243, 4.1243, 8.2486], [4.1243, 6.18645, 10.31075], [6.18645, 4.1243, 10.31075], [6.18645, 6.18645, 8.2486], [4.1243, 8.2486, 0.0], [4.1243, 10.31075, 2.06215], [6.18645, 8.2486, 2.06215], [6.18645, 10.31075, 0.0], [4.1243, 8.2486, 4.1243], [4.1243, 10.31075, 6.18645], [6.18645, 8.2486, 6.18645], [6.18645, 10.31075, 4.1243], [4.1243, 8.2486, 8.2486], [4.1243, 10.31075, 10.31075], [6.18645, 8.2486, 10.31075], [6.18645, 10.31075, 8.2486], [8.2486, 0.0, 0.0], [8.2486, 2.06215, 2.06215], [10.31075, 0.0, 2.06215], [10.31075, 2.06215, 0.0], [8.2486, 0.0, 4.1243], [8.2486, 2.06215, 6.18645], [10.31075, 0.0, 6.18645], [10.31075, 2.06215, 4.1243], [8.2486, 0.0, 8.2486], [8.2486, 2.06215, 10.31075], [10.31075, 0.0, 10.31075], [10.31075, 2.06215, 8.2486], [8.2486, 4.1243, 0.0], [8.2486, 6.18645, 2.06215], [10.31075, 4.1243, 2.06215], [10.31075, 6.18645, 0.0], [8.2486, 4.1243, 4.1243], [8.2486, 6.18645, 6.18645], [10.31075, 4.1243, 6.18645], [10.31075, 6.18645, 4.1243], [8.2486, 4.1243, 8.2486], [8.2486, 6.18645, 10.31075], [10.31075, 4.1243, 10.31075], [10.31075, 6.18645, 8.2486], [8.2486, 8.2486, 0.0], [8.2486, 10.31075, 2.06215], [10.31075, 8.2486, 2.06215], [10.31075, 10.31075, 0.0], [8.2486, 8.2486, 4.1243], [8.2486, 10.31075, 6.18645], [10.31075, 8.2486, 6.18645], [10.31075, 10.31075, 4.1243], [8.2486, 8.2486, 8.2486], [8.2486, 10.31075, 10.31075], [10.31075, 8.2486, 10.31075], [10.31075, 10.31075, 8.2486]]}}, {"cell": "grain with one Ni", "site": "in place of one Au, 12 neighbours at 2.85 Å and the next at 4.13", "energy_from_the_grain_eV": 0.0, "k_mesh": [6, 6, 6], "energy_eV": -1414339.724133444, "stress_GPa": [[0.5166, 0.0, -0.0], [0.0, 0.5166, -0.0], [-0.0, -0.0, 0.5166]], "total_site_moment_bohr_magnetons": 0.0, "start_made_by": "relaxation in the learned potential PET-OMat", "start_angstrom": {"symbols": ["Ni", "Au", "Au", "Au", "Au", "Au", "Au", "Au", "Au", "Au", "Au", "Au", "Au", "Au", "Au", "Au", "Au", "Au", "Au", "Au", "Au", "Au", "Au", "Au", "Au", "Au", "Au", "Au", "Au", "Au", "Au", "Au", "Au", "Au", "Au", "Au", "Au", "Au", "Au", "Au", "Au", "Au", "Au", "Au", "Au", "Au", "Au", "Au", "Au", "Au", "Au", "Au", "Au", "Au", "Au", "Au", "Au", "Au", "Au", "Au", "Au", "Au", "Au", "Au", "Au", "Au", "Au", "Au", "Au", "Au", "Au", "Au", "Au", "Au", "Au", "Au", "Au", "Au", "Au", "Au", "Au", "Au", "Au", "Au", "Au", "Au", "Au", "Au", "Au", "Au", "Au", "Au", "Au", "Au", "Au", "Au", "Au", "Au", "Au", "Au", "Au", "Au", "Au", "Au", "Au", "Au", "Au", "Au"], "cell": [[12.3729, 0.0, 0.0], [0.0, 12.3729, 0.0], [0.0, 0.0, 12.3729]], "positions": [[0.001141, 0.002503, 0.005775], [0.001141, 2.018458, 2.02173], [2.017097, 0.002503, 2.02173], [2.017097, 2.018458, 0.005775], [0.001141, 0.002503, 4.137244], [0.001141, 2.067725, 6.192225], [2.066364, 0.002503, 6.192225], [2.055933, 2.057295, 4.118008], [0.001141, 0.002503, 8.247206], [0.001141, 2.018458, 10.36272], [2.017097, 0.002503, 10.36272], [2.055933, 2.057295, 8.266442], [0.001141, 4.133972, 0.005775], [0.001141, 6.188953, 2.070997], [2.055933, 4.114736, 2.060567], [2.066364, 6.188953, 0.005775], [0.001141, 4.113867, 4.117139], [0.001141, 6.188953, 6.192225], [2.060373, 4.124305, 6.192225], [2.060373, 6.188953, 4.127577], [0.001141, 4.113867, 8.267311], [0.001141, 6.188953, 10.313453], [2.055933, 4.114736, 10.323883], [2.060373, 6.188953, 8.256873], [0.001141, 8.243934, 0.005775], [0.001141, 10.359448, 2.02173], [2.055933, 8.26317, 2.060567], [2.017097, 10.359448, 0.005775], [0.001141, 8.264039, 4.117139], [0.001141, 10.310181, 6.192225], [2.060373, 8.253601, 6.192225], [2.055933, 10.320611, 4.118008], [0.001141, 8.264039, 8.267311], [0.001141, 10.359448, 10.36272], [2.055933, 8.26317, 10.323883], [2.055933, 10.320611, 8.266442], [4.13261, 0.002503, 0.005775], [4.113375, 2.057295, 2.060567], [6.187591, 0.002503, 2.070997], [6.187591, 2.067725, 0.005775], [4.112505, 0.002503, 4.117139], [4.122943, 2.061735, 6.192225], [6.187591, 0.002503, 6.192225], [6.187591, 2.061735, 4.127577], [4.112505, 0.002503, 8.267311], [4.113375, 2.057295, 10.323883], [6.187591, 0.002503, 10.313453], [6.187591, 2.061735, 8.256873], [4.112505, 4.113867, 0.005775], [4.122943, 6.188953, 2.065007], [6.187591, 4.124305, 2.065007], [6.187591, 6.188953, 0.005775], [4.121413, 4.122775, 4.126047], [4.123574, 6.188953, 6.192225], [6.187591, 4.124936, 6.192225], [6.187591, 6.188953, 4.128208], [4.121413, 4.122775, 8.258403], [4.122943, 6.188953, 10.319443], [6.187591, 4.124305, 10.319443], [6.187591, 6.188953, 8.256242], [4.112505, 8.264039, 0.005775], [4.113375, 10.320611, 2.060567], [6.187591, 8.253601, 2.065007], [6.187591, 10.310181, 0.005775], [4.121413, 8.255131, 4.126047], [4.122943, 10.316172, 6.192225], [6.187591, 8.25297, 6.192225], [6.187591, 10.316172, 4.127577], [4.121413, 8.255131, 8.258403], [4.113375, 10.320611, 10.323883], [6.187591, 8.253601, 10.319443], [6.187591, 10.316172, 8.256873], [8.242573, 0.002503, 0.005775], [8.261808, 2.057295, 2.060567], [10.358086, 0.002503, 2.02173], [10.358086, 2.018458, 0.005775], [8.262678, 0.002503, 4.117139], [8.25224, 2.061735, 6.192225], [10.308819, 0.002503, 6.192225], [10.319249, 2.057295, 4.118008], [8.262678, 0.002503, 8.267311], [8.261808, 2.057295, 10.323883], [10.358086, 0.002503, 10.36272], [10.319249, 2.057295, 8.266442], [8.262678, 4.113867, 0.005775], [8.25224, 6.188953, 2.065007], [10.319249, 4.114736, 2.060567], [10.308819, 6.188953, 0.005775], [8.25377, 4.122775, 4.126047], [8.251609, 6.188953, 6.192225], [10.31481, 4.124305, 6.192225], [10.31481, 6.188953, 4.127577], [8.25377, 4.122775, 8.258403], [8.25224, 6.188953, 10.319443], [10.319249, 4.114736, 10.323883], [10.31481, 6.188953, 8.256873], [8.262678, 8.264039, 0.005775], [8.261808, 10.320611, 2.060567], [10.319249, 8.26317, 2.060567], [10.358086, 10.359448, 0.005775], [8.25377, 8.255131, 4.126047], [8.25224, 10.316172, 6.192225], [10.31481, 8.253601, 6.192225], [10.319249, 10.320611, 4.118008], [8.25377, 8.255131, 8.258403], [8.261808, 10.320611, 10.323883], [10.319249, 8.26317, 10.323883], [10.319249, 10.320611, 8.266442]]}, "relaxed_by_dft_angstrom": {"symbols": ["Ni", "Au", "Au", "Au", "Au", "Au", "Au", "Au", "Au", "Au", "Au", "Au", "Au", "Au", "Au", "Au", "Au", "Au", "Au", "Au", "Au", "Au", "Au", "Au", "Au", "Au", "Au", "Au", "Au", "Au", "Au", "Au", "Au", "Au", "Au", "Au", "Au", "Au", "Au", "Au", "Au", "Au", "Au", "Au", "Au", "Au", "Au", "Au", "Au", "Au", "Au", "Au", "Au", "Au", "Au", "Au", "Au", "Au", "Au", "Au", "Au", "Au", "Au", "Au", "Au", "Au", "Au", "Au", "Au", "Au", "Au", "Au", "Au", "Au", "Au", "Au", "Au", "Au", "Au", "Au", "Au", "Au", "Au", "Au", "Au", "Au", "Au", "Au", "Au", "Au", "Au", "Au", "Au", "Au", "Au", "Au", "Au", "Au", "Au", "Au", "Au", "Au", "Au", "Au", "Au", "Au", "Au", "Au"], "cell": [[12.3729, 0.0, 0.0], [0.0, 12.3729, 0.0], [0.0, 0.0, 12.3729]], "positions": [[0.001141, 0.002503, 0.005775], [0.001141, 2.018458, 2.02173], [2.017096, 0.002503, 2.02173], [2.017096, 2.018458, 0.005775], [0.001141, 0.002503, 4.137244], [0.001141, 2.067725, 6.192225], [2.066363, 0.002503, 6.192225], [2.055933, 2.057295, 4.118008], [0.001141, 0.002503, 8.247206], [0.001141, 2.018458, 10.36272], [2.017096, 0.002503, 10.36272], [2.055933, 2.057295, 8.266442], [0.001141, 4.133972, 0.005775], [0.001141, 6.188953, 2.070997], [2.055933, 4.114736, 2.060567], [2.066363, 6.188953, 0.005775], [0.001141, 4.113867, 4.117139], [0.001141, 6.188953, 6.192225], [2.060373, 4.124305, 6.192225], [2.060373, 6.188953, 4.127577], [0.001141, 4.113867, 8.267311], [0.001141, 6.188953, 10.313453], [2.055933, 4.114736, 10.323883], [2.060373, 6.188953, 8.256873], [0.001141, 8.243934, 0.005775], [0.001141, 10.359448, 2.02173], [2.055933, 8.26317, 2.060567], [2.017096, 10.359448, 0.005775], [0.001141, 8.264039, 4.117139], [0.001141, 10.310181, 6.192225], [2.060373, 8.253601, 6.192225], [2.055933, 10.320611, 4.118008], [0.001141, 8.264039, 8.267311], [0.001141, 10.359448, 10.36272], [2.055933, 8.26317, 10.323883], [2.055933, 10.320611, 8.266442], [4.13261, 0.002503, 0.005775], [4.113374, 2.057295, 2.060567], [6.187591, 0.002503, 2.070997], [6.187591, 2.067725, 0.005775], [4.112505, 0.002503, 4.117139], [4.122943, 2.061735, 6.192225], [6.187591, 0.002503, 6.192225], [6.187591, 2.061735, 4.127577], [4.112505, 0.002503, 8.267311], [4.113374, 2.057295, 10.323883], [6.187591, 0.002503, 10.313453], [6.187591, 2.061735, 8.256873], [4.112505, 4.113867, 0.005775], [4.122943, 6.188953, 2.065007], [6.187591, 4.124305, 2.065007], [6.187591, 6.188953, 0.005775], [4.121413, 4.122775, 4.126047], [4.123574, 6.188953, 6.192225], [6.187591, 4.124936, 6.192225], [6.187591, 6.188953, 4.128208], [4.121413, 4.122775, 8.258403], [4.122943, 6.188953, 10.319443], [6.187591, 4.124305, 10.319443], [6.187591, 6.188953, 8.256242], [4.112505, 8.264039, 0.005775], [4.113374, 10.320611, 2.060567], [6.187591, 8.253601, 2.065007], [6.187591, 10.310181, 0.005775], [4.121413, 8.255131, 4.126047], [4.122943, 10.316171, 6.192225], [6.187591, 8.25297, 6.192225], [6.187591, 10.316171, 4.127577], [4.121413, 8.255131, 8.258403], [4.113374, 10.320611, 10.323883], [6.187591, 8.253601, 10.319443], [6.187591, 10.316171, 8.256873], [8.242572, 0.002503, 0.005775], [8.261808, 2.057295, 2.060567], [10.358086, 0.002503, 2.02173], [10.358086, 2.018458, 0.005775], [8.262677, 0.002503, 4.117139], [8.252239, 2.061735, 6.192225], [10.308819, 0.002503, 6.192225], [10.319249, 2.057295, 4.118008], [8.262677, 0.002503, 8.267311], [8.261808, 2.057295, 10.323883], [10.358086, 0.002503, 10.36272], [10.319249, 2.057295, 8.266442], [8.262677, 4.113867, 0.005775], [8.252239, 6.188953, 2.065007], [10.319249, 4.114736, 2.060567], [10.308819, 6.188953, 0.005775], [8.253769, 4.122775, 4.126047], [8.251608, 6.188953, 6.192225], [10.31481, 4.124305, 6.192225], [10.31481, 6.188953, 4.127577], [8.253769, 4.122775, 8.258403], [8.252239, 6.188953, 10.319443], [10.319249, 4.114736, 10.323883], [10.31481, 6.188953, 8.256873], [8.262677, 8.264039, 0.005775], [8.261808, 10.320611, 2.060567], [10.319249, 8.26317, 2.060567], [10.358086, 10.359448, 0.005775], [8.253769, 8.255131, 4.126047], [8.252239, 10.316171, 6.192225], [10.31481, 8.253601, 6.192225], [10.319249, 10.320611, 4.118008], [8.253769, 8.255131, 8.258403], [8.261808, 10.320611, 10.323883], [10.319249, 8.26317, 10.323883], [10.319249, 10.320611, 8.266442]]}}, {"cell": "clean Σ9(221) tilt boundary", "k_mesh": [4, 4, 2], "energy_eV": -1263693.6479817806, "stress_GPa": [[1.8215, -0.0, -0.0], [-0.0, 0.8446, -0.0224], [-0.0, -0.0224, 0.1522]], "total_site_moment_bohr_magnetons": 0.0, "start_made_by": "relaxation in the learned potential PET-OMat", "start_angstrom": {"symbols": ["Au", "Au", "Au", "Au", "Au", "Au", "Au", "Au", "Au", "Au", "Au", "Au", "Au", "Au", "Au", "Au", "Au", "Au", "Au", "Au", "Au", "Au", "Au", "Au", "Au", "Au", "Au", "Au", "Au", "Au", "Au", "Au", "Au", "Au", "Au", "Au", "Au", "Au", "Au", "Au", "Au", "Au", "Au", "Au", "Au", "Au", "Au", "Au", "Au", "Au", "Au", "Au", "Au", "Au", "Au", "Au", "Au", "Au", "Au", "Au", "Au", "Au", "Au", "Au", "Au", "Au", "Au", "Au", "Au", "Au", "Au", "Au", "Au", "Au", "Au", "Au", "Au", "Au", "Au", "Au", "Au", "Au", "Au", "Au", "Au", "Au", "Au", "Au", "Au", "Au", "Au", "Au", "Au", "Au", "Au", "Au"], "cell": [[8.748961, -0.0, -0.0], [-0.0, 8.748961, -0.0], [-0.0, 0.874896, 22.723757]], "positions": [[0.733412, 8.960013, 17.651786], [2.191572, 2.654693, 18.190773], [0.733412, 5.008933, 18.8799], [2.191572, 7.443583, 19.701152], [0.733412, 1.157521, 20.371398], [2.191572, 3.588873, 20.951993], [0.733412, 5.997183, 21.730097], [2.191572, 8.419217, 22.417087], [0.733412, 1.274692, 0.333305], [2.191572, 3.696726, 1.020296], [0.733412, 6.105035, 1.798399], [2.191572, 8.536388, 2.378995], [0.733412, 2.250326, 3.049241], [2.191572, 4.684976, 3.870492], [0.733412, 7.039216, 4.559619], [2.191572, 0.733896, 5.098607], [2.191572, 6.579051, 16.989356], [0.733412, 2.227644, 15.759791], [2.191572, 4.598527, 15.063931], [0.733412, 7.06246, 14.569688], [2.191572, 0.665099, 13.858661], [0.733412, 3.07793, 13.030464], [2.191572, 5.591557, 12.386317], [0.733412, 8.031318, 11.790418], [2.191572, 1.662591, 10.959975], [0.733412, 4.102352, 10.364076], [2.191572, 6.615979, 9.719929], [0.733412, 9.02881, 8.891731], [2.191572, 2.631449, 8.180705], [0.733412, 5.095382, 7.686462], [2.191572, 7.466265, 6.990602], [0.733412, 3.114858, 5.761037], [3.649732, 8.960013, 17.651786], [5.107893, 2.654693, 18.190773], [3.649732, 5.008933, 18.8799], [5.107893, 7.443583, 19.701152], [3.649732, 1.157521, 20.371398], [5.107893, 3.588873, 20.951993], [3.649732, 5.997183, 21.730097], [5.107893, 8.419217, 22.417087], [3.649732, 1.274692, 0.333305], [5.107893, 3.696726, 1.020296], [3.649732, 6.105035, 1.798399], [5.107893, 8.536388, 2.378995], [3.649732, 2.250326, 3.049241], [5.107893, 4.684976, 3.870492], [3.649732, 7.039216, 4.559619], [5.107893, 0.733896, 5.098607], [5.107893, 6.579051, 16.989356], [3.649732, 2.227644, 15.759791], [5.107893, 4.598527, 15.063931], [3.649732, 7.06246, 14.569688], [5.107893, 0.665099, 13.858661], [3.649732, 3.07793, 13.030464], [5.107893, 5.591557, 12.386317], [3.649732, 8.031318, 11.790418], [5.107893, 1.662591, 10.959975], [3.649732, 4.102352, 10.364076], [5.107893, 6.615979, 9.719929], [3.649732, 9.02881, 8.891731], [5.107893, 2.631449, 8.180705], [3.649732, 5.095382, 7.686462], [5.107893, 7.466265, 6.990602], [3.649732, 3.114858, 5.761037], [6.566053, 8.960013, 17.651786], [8.024213, 2.654693, 18.190773], [6.566053, 5.008933, 18.8799], [8.024213, 7.443583, 19.701152], [6.566053, 1.157521, 20.371398], [8.024213, 3.588873, 20.951993], [6.566053, 5.997183, 21.730097], [8.024213, 8.419217, 22.417087], [6.566053, 1.274692, 0.333305], [8.024213, 3.696726, 1.020296], [6.566053, 6.105035, 1.798399], [8.024213, 8.536388, 2.378995], [6.566053, 2.250326, 3.049241], [8.024213, 4.684976, 3.870492], [6.566053, 7.039216, 4.559619], [8.024213, 0.733896, 5.098607], [8.024213, 6.579051, 16.989356], [6.566053, 2.227644, 15.759791], [8.024213, 4.598527, 15.063931], [6.566053, 7.06246, 14.569688], [8.024213, 0.665099, 13.858661], [6.566053, 3.07793, 13.030464], [8.024213, 5.591557, 12.386317], [6.566053, 8.031318, 11.790418], [8.024213, 1.662591, 10.959975], [6.566053, 4.102352, 10.364076], [8.024213, 6.615979, 9.719929], [6.566053, 9.02881, 8.891731], [8.024213, 2.631449, 8.180705], [6.566053, 5.095382, 7.686462], [8.024213, 7.466265, 6.990602], [6.566053, 3.114858, 5.761037]]}, "relaxed_by_dft_angstrom": {"symbols": ["Au", "Au", "Au", "Au", "Au", "Au", "Au", "Au", "Au", "Au", "Au", "Au", "Au", "Au", "Au", "Au", "Au", "Au", "Au", "Au", "Au", "Au", "Au", "Au", "Au", "Au", "Au", "Au", "Au", "Au", "Au", "Au", "Au", "Au", "Au", "Au", "Au", "Au", "Au", "Au", "Au", "Au", "Au", "Au", "Au", "Au", "Au", "Au", "Au", "Au", "Au", "Au", "Au", "Au", "Au", "Au", "Au", "Au", "Au", "Au", "Au", "Au", "Au", "Au", "Au", "Au", "Au", "Au", "Au", "Au", "Au", "Au", "Au", "Au", "Au", "Au", "Au", "Au", "Au", "Au", "Au", "Au", "Au", "Au", "Au", "Au", "Au", "Au", "Au", "Au", "Au", "Au", "Au", "Au", "Au", "Au"], "cell": [[8.748961, 0.0, 0.0], [0.0, 8.748961, 0.0], [0.0, 0.874896, 22.723757]], "positions": [[0.733412, 8.955521, 17.629233], [2.191572, 2.656861, 18.177018], [0.733412, 5.007063, 18.882518], [2.191572, 7.455437, 19.694462], [0.733412, 1.166417, 20.348328], [2.191572, 3.591299, 20.96301], [0.733412, 6.002419, 21.722182], [2.191572, 8.431066, 22.413244], [0.733412, 1.262843, 0.337149], [2.191572, 3.69149, 1.02821], [0.733412, 6.10261, 1.787383], [2.191572, 8.527492, 2.402065], [0.733412, 2.238472, 3.055931], [2.191572, 4.686846, 3.867875], [0.733412, 7.037048, 4.573375], [2.191572, 0.738388, 5.12116], [2.191572, 6.568374, 16.993431], [0.733412, 2.22723, 15.748321], [2.191572, 4.59751, 15.075037], [0.733412, 7.068918, 14.577137], [2.191572, 0.666951, 13.856788], [0.733412, 3.088457, 13.025806], [2.191572, 5.590352, 12.39871], [0.733412, 8.030089, 11.785881], [2.191572, 1.66382, 10.964511], [0.733412, 4.103557, 10.351683], [2.191572, 6.605452, 9.724587], [0.733412, 9.026958, 8.893605], [2.191572, 2.624991, 8.173255], [0.733412, 5.096399, 7.675355], [2.191572, 7.466679, 7.002071], [0.733412, 3.125535, 5.756962], [3.649732, 8.955521, 17.629233], [5.107893, 2.656861, 18.177018], [3.649732, 5.007063, 18.882518], [5.107893, 7.455437, 19.694462], [3.649732, 1.166417, 20.348328], [5.107893, 3.591299, 20.96301], [3.649732, 6.002419, 21.722182], [5.107893, 8.431066, 22.413244], [3.649732, 1.262843, 0.337149], [5.107893, 3.69149, 1.02821], [3.649732, 6.10261, 1.787383], [5.107893, 8.527492, 2.402065], [3.649732, 2.238472, 3.055931], [5.107893, 4.686846, 3.867875], [3.649732, 7.037048, 4.573375], [5.107893, 0.738388, 5.12116], [5.107893, 6.568374, 16.993431], [3.649732, 2.22723, 15.748321], [5.107893, 4.59751, 15.075037], [3.649732, 7.068918, 14.577137], [5.107893, 0.666951, 13.856788], [3.649732, 3.088457, 13.025806], [5.107893, 5.590352, 12.39871], [3.649732, 8.030089, 11.785881], [5.107893, 1.66382, 10.964511], [3.649732, 4.103557, 10.351683], [5.107893, 6.605452, 9.724587], [3.649732, 9.026958, 8.893605], [5.107893, 2.624991, 8.173255], [3.649732, 5.096399, 7.675355], [5.107893, 7.466679, 7.002071], [3.649732, 3.125535, 5.756962], [6.566053, 8.955521, 17.629233], [8.024213, 2.656861, 18.177018], [6.566053, 5.007063, 18.882518], [8.024213, 7.455437, 19.694462], [6.566053, 1.166417, 20.348328], [8.024213, 3.591299, 20.96301], [6.566053, 6.002419, 21.722182], [8.024213, 8.431066, 22.413244], [6.566053, 1.262843, 0.337149], [8.024213, 3.69149, 1.02821], [6.566053, 6.10261, 1.787383], [8.024213, 8.527492, 2.402065], [6.566053, 2.238472, 3.055931], [8.024213, 4.686846, 3.867875], [6.566053, 7.037048, 4.573375], [8.024213, 0.738388, 5.12116], [8.024213, 6.568374, 16.993431], [6.566053, 2.22723, 15.748321], [8.024213, 4.59751, 15.075037], [6.566053, 7.068918, 14.577137], [8.024213, 0.666951, 13.856788], [6.566053, 3.088457, 13.025806], [8.024213, 5.590352, 12.39871], [6.566053, 8.030089, 11.785881], [8.024213, 1.66382, 10.964511], [6.566053, 4.103557, 10.351683], [8.024213, 6.605452, 9.724587], [6.566053, 9.026958, 8.893605], [8.024213, 2.624991, 8.173255], [6.566053, 5.096399, 7.675355], [8.024213, 7.466679, 7.002071], [6.566053, 3.125535, 5.756962]]}}, {"cell": "Σ9(221) tilt boundary with one Ni", "site": "in place of one Au, 0.0 Å from site 9, with like sites only 2.92 Å apart, 12 neighbours at 2.76–2.89 Å and the next at 4.07", "energy_from_the_grain_eV": 0.028, "k_mesh": [4, 4, 2], "energy_eV": -1256374.9282254463, "stress_GPa": [[2.2576, -0.0, -0.0], [-0.0, 1.4089, -0.0306], [-0.0, -0.0306, 0.71]], "total_site_moment_bohr_magnetons": 0.0, "start_made_by": "relaxation in the learned potential PET-OMat", "start_angstrom": {"symbols": ["Au", "Au", "Au", "Au", "Au", "Au", "Au", "Au", "Au", "Au", "Au", "Au", "Au", "Au", "Au", "Au", "Au", "Au", "Au", "Au", "Au", "Au", "Au", "Au", "Au", "Au", "Au", "Au", "Au", "Au", "Au", "Au", "Au", "Au", "Au", "Au", "Au", "Au", "Au", "Au", "Au", "Au", "Au", "Au", "Au", "Au", "Au", "Au", "Au", "Au", "Au", "Au", "Au", "Au", "Au", "Au", "Au", "Au", "Au", "Au", "Au", "Au", "Au", "Au", "Au", "Au", "Au", "Ni", "Au", "Au", "Au", "Au", "Au", "Au", "Au", "Au", "Au", "Au", "Au", "Au", "Au", "Au", "Au", "Au", "Au", "Au", "Au", "Au", "Au", "Au", "Au", "Au", "Au", "Au", "Au", "Au"], "cell": [[8.748961, 0.0, 0.0], [0.0, 8.748961, 0.0], [0.0, 0.874896, 22.723757]], "positions": [[0.700974, 8.946719, 17.69568], [2.181347, 2.675181, 18.196642], [0.712407, 5.07002, 18.930202], [2.142065, 7.470971, 19.694577], [0.707122, 1.120853, 20.350581], [2.183356, 3.586701, 20.959606], [0.701713, 6.035177, 21.661539], [2.198144, 8.432691, 22.418209], [0.733686, 1.257676, 0.330754], [2.185238, 3.706927, 0.995318], [0.731563, 6.107353, 1.760705], [2.190409, 8.537798, 2.40409], [0.734079, 2.25047, 3.043606], [2.192034, 4.69731, 3.850736], [0.73342, 7.048028, 4.561388], [2.191551, 0.75107, 5.123638], [2.195618, 6.574769, 17.000197], [0.736621, 2.206882, 15.774388], [2.189857, 4.588537, 15.09293], [0.726427, 7.061707, 14.603527], [2.190658, 0.660421, 13.874969], [0.731637, 3.085037, 13.048581], [2.192183, 5.587706, 12.413623], [0.733512, 8.027036, 11.799315], [2.191239, 1.662959, 10.971567], [0.733474, 4.104179, 10.368559], [2.192527, 6.608637, 9.733772], [0.733483, 9.027614, 8.895442], [2.191858, 2.624956, 8.170753], [0.733904, 5.098076, 7.68877], [2.191906, 7.465657, 6.998578], [0.732846, 3.143287, 5.749815], [3.650677, 8.959777, 17.663711], [5.120006, 2.675181, 18.196642], [3.650677, 5.026481, 18.900399], [5.159288, 7.470971, 19.694577], [3.650677, 1.164197, 20.357366], [5.117997, 3.586701, 20.959606], [3.650677, 6.013834, 21.693948], [5.103209, 8.432691, 22.418209], [3.650677, 1.273544, 0.336364], [5.116115, 3.706927, 0.995318], [3.650677, 6.106222, 1.773945], [5.110944, 8.537798, 2.40409], [3.650677, 2.254341, 3.045707], [5.109319, 4.69731, 3.850736], [3.650677, 7.048696, 4.565768], [5.109802, 0.75107, 5.123638], [5.105735, 6.574769, 17.000197], [3.650677, 2.218599, 15.774939], [5.111496, 4.588537, 15.09293], [3.650677, 7.058858, 14.586983], [5.110695, 0.660421, 13.874969], [3.650677, 3.080066, 13.042636], [5.10917, 5.587706, 12.413623], [3.650677, 8.031565, 11.798373], [5.110114, 1.662959, 10.971567], [3.650677, 4.100779, 10.364611], [5.108826, 6.608637, 9.733772], [3.650677, 9.027994, 8.89452], [5.109495, 2.624956, 8.170753], [3.650677, 5.098087, 7.688639], [5.109447, 7.465657, 6.998578], [3.650677, 3.142097, 5.751202], [6.600379, 8.946719, 17.69568], [8.025157, 2.709146, 18.178984], [6.588946, 5.07002, 18.930202], [8.025157, 7.459735, 19.698752], [6.594231, 1.120853, 20.350581], [8.025157, 3.567242, 20.964603], [6.59964, 6.035177, 21.661539], [8.025157, 8.410238, 22.359751], [6.567667, 1.257676, 0.330754], [8.025157, 3.700416, 0.998747], [6.56979, 6.107353, 1.760705], [8.025157, 8.529057, 2.386334], [6.567274, 2.25047, 3.043606], [8.025157, 4.696751, 3.847222], [6.567933, 7.048028, 4.561388], [8.025157, 0.749346, 5.116857], [8.025157, 6.597068, 17.06438], [6.564732, 2.206882, 15.774388], [8.025157, 4.599162, 15.129129], [6.574926, 7.061707, 14.603527], [8.025157, 0.663248, 13.871156], [6.569716, 3.085037, 13.048581], [8.025157, 5.584608, 12.427354], [6.567841, 8.027036, 11.799315], [8.025157, 1.663965, 10.973027], [6.567879, 4.104179, 10.368559], [8.025157, 6.607486, 9.73677], [6.56787, 9.027614, 8.895442], [8.025157, 2.627233, 8.173676], [6.567449, 5.098076, 7.68877], [8.025157, 7.467039, 6.99766], [6.568507, 3.143287, 5.749815]]}, "relaxed_by_dft_angstrom": {"symbols": ["Au", "Au", "Au", "Au", "Au", "Au", "Au", "Au", "Au", "Au", "Au", "Au", "Au", "Au", "Au", "Au", "Au", "Au", "Au", "Au", "Au", "Au", "Au", "Au", "Au", "Au", "Au", "Au", "Au", "Au", "Au", "Au", "Au", "Au", "Au", "Au", "Au", "Au", "Au", "Au", "Au", "Au", "Au", "Au", "Au", "Au", "Au", "Au", "Au", "Au", "Au", "Au", "Au", "Au", "Au", "Au", "Au", "Au", "Au", "Au", "Au", "Au", "Au", "Au", "Au", "Au", "Au", "Ni", "Au", "Au", "Au", "Au", "Au", "Au", "Au", "Au", "Au", "Au", "Au", "Au", "Au", "Au", "Au", "Au", "Au", "Au", "Au", "Au", "Au", "Au", "Au", "Au", "Au", "Au", "Au", "Au"], "cell": [[8.748961, 0.0, 0.0], [0.0, 8.748961, 0.0], [0.0, 0.874896, 22.723757]], "positions": [[0.700158, 8.954217, 17.703261], [2.180385, 2.675199, 18.20263], [0.713856, 5.073267, 18.929627], [2.136966, 7.466812, 19.696748], [0.703787, 1.113441, 20.355444], [2.183466, 3.587328, 20.956438], [0.698859, 6.037204, 21.661385], [2.200628, 8.430992, 22.421611], [0.733392, 1.261939, 0.327323], [2.184242, 3.711662, 0.993499], [0.731455, 6.109383, 1.764038], [2.191552, 8.538431, 2.397876], [0.733329, 2.253128, 3.038677], [2.190671, 4.693616, 3.853796], [0.733441, 7.045783, 4.560884], [2.192367, 0.74688, 5.11493], [2.196619, 6.582754, 16.999844], [0.738464, 2.208521, 15.775285], [2.189284, 4.591287, 15.093953], [0.72552, 7.063501, 14.604106], [2.191539, 0.660923, 13.875657], [0.730778, 3.086118, 13.050539], [2.191664, 5.586255, 12.411245], [0.733191, 8.025838, 11.801257], [2.191818, 1.661684, 10.974224], [0.733615, 4.102123, 10.368331], [2.192329, 6.607786, 9.731819], [0.733808, 9.02531, 8.89917], [2.191654, 2.622898, 8.172952], [0.733672, 5.095227, 7.686184], [2.191168, 7.465648, 6.997161], [0.732579, 3.134127, 5.749832], [3.650677, 8.963949, 17.670728], [5.120969, 2.675199, 18.20263], [3.650677, 5.026129, 18.896287], [5.164387, 7.466812, 19.696748], [3.650677, 1.159094, 20.361774], [5.117887, 3.587328, 20.956438], [3.650677, 6.014485, 21.694951], [5.100725, 8.430992, 22.421611], [3.650677, 1.281549, 0.334058], [5.117111, 3.711662, 0.993499], [3.650677, 6.10367, 1.781569], [5.109801, 8.538431, 2.397876], [3.650677, 2.257892, 3.042845], [5.110683, 4.693616, 3.853796], [3.650677, 7.044206, 4.565989], [5.108986, 0.74688, 5.11493], [5.104734, 6.582754, 16.999844], [3.650677, 2.22142, 15.777627], [5.112069, 4.591287, 15.093953], [3.650677, 7.057527, 14.583446], [5.109814, 0.660923, 13.875657], [3.650677, 3.080658, 13.045065], [5.10969, 5.586255, 12.411245], [3.650677, 8.029505, 11.79981], [5.109535, 1.661684, 10.974224], [3.650677, 4.099062, 10.36444], [5.109024, 6.607786, 9.731819], [3.650677, 9.024908, 8.897196], [5.1097, 2.622898, 8.172952], [3.650677, 5.095424, 7.686776], [5.110185, 7.465648, 6.997161], [3.650677, 3.134271, 5.751913], [6.601195, 8.954217, 17.703261], [8.025157, 2.72602, 18.172138], [6.587497, 5.073267, 18.929627], [8.025157, 7.457427, 19.693302], [6.597566, 1.113441, 20.355444], [8.025157, 3.561766, 20.958956], [6.602494, 6.037204, 21.661385], [8.025157, 8.405769, 22.351498], [6.567962, 1.261939, 0.327323], [8.025157, 3.707381, 0.995657], [6.569898, 6.109383, 1.764038], [8.025157, 8.530926, 2.37503], [6.568024, 2.253128, 3.038677], [8.025157, 4.695524, 3.850587], [6.567912, 7.045783, 4.560884], [8.025157, 0.744337, 5.107461], [8.025157, 6.606697, 17.070405], [6.562889, 2.208521, 15.775285], [8.025157, 4.604232, 15.137064], [6.575833, 7.063501, 14.604106], [8.025157, 0.665736, 13.871912], [6.570575, 3.086118, 13.050539], [8.025157, 5.583016, 12.427328], [6.568162, 8.025838, 11.801257], [8.025157, 1.662058, 10.974628], [6.567739, 4.102123, 10.368331], [8.025157, 6.605162, 9.735393], [6.567545, 9.02531, 8.89917], [8.025157, 2.62501, 8.175266], [6.567682, 5.095227, 7.686184], [8.025157, 7.468309, 6.997082], [6.568775, 3.134127, 5.749832]]}}, {"cell": "Σ9(221) tilt boundary with one Ni", "site": "in place of one Au, 0.1 Å from site 1, with like sites only 2.92 Å apart, 10 neighbours at 2.59–2.91 Å and the next at 4.00", "energy_from_the_grain_eV": 0.05, "k_mesh": [4, 4, 2], "energy_eV": -1256374.89117781, "stress_GPa": [[2.3741, -0.0, -0.0], [-0.0, 1.5, 0.0958], [-0.0, 0.0958, 0.9814]], "total_site_moment_bohr_magnetons": 0.0, "start_made_by": "relaxation in the learned potential PET-OMat", "start_angstrom": {"symbols": ["Au", "Au", "Au", "Au", "Au", "Au", "Au", "Au", "Au", "Au", "Au", "Au", "Au", "Au", "Au", "Au", "Ni", "Au", "Au", "Au", "Au", "Au", "Au", "Au", "Au", "Au", "Au", "Au", "Au", "Au", "Au", "Au", "Au", "Au", "Au", "Au", "Au", "Au", "Au", "Au", "Au", "Au", "Au", "Au", "Au", "Au", "Au", "Au", "Au", "Au", "Au", "Au", "Au", "Au", "Au", "Au", "Au", "Au", "Au", "Au", "Au", "Au", "Au", "Au", "Au", "Au", "Au", "Au", "Au", "Au", "Au", "Au", "Au", "Au", "Au", "Au", "Au", "Au", "Au", "Au", "Au", "Au", "Au", "Au", "Au", "Au", "Au", "Au", "Au", "Au", "Au", "Au", "Au", "Au", "Au", "Au"], "cell": [[8.748961, 0.0, 0.0], [0.0, 8.748961, 0.0], [0.0, 0.874896, 22.723757]], "positions": [[0.769875, 8.855462, 17.487688], [2.192516, 2.559123, 18.172588], [0.780674, 4.974182, 18.791191], [2.192516, 7.411597, 19.610951], [0.738593, 1.114327, 20.285125], [2.192516, 3.561019, 20.927405], [0.740007, 5.980002, 21.685372], [2.192516, 8.408104, 22.372234], [0.737043, 1.242662, 0.304752], [2.192516, 3.676912, 1.00222], [0.736931, 6.095014, 1.771826], [2.192516, 8.524249, 2.381734], [0.73654, 2.237396, 3.048049], [2.192516, 4.683104, 3.857337], [0.736836, 7.035823, 4.574417], [2.192516, 0.739306, 5.11473], [2.192516, 6.579337, 17.090574], [0.731355, 2.281908, 15.749481], [2.192516, 4.718228, 15.282344], [0.779936, 7.192165, 14.787386], [2.192516, 0.738942, 13.849426], [0.748281, 3.156946, 13.051496], [2.192516, 5.650535, 12.53716], [0.737559, 8.04769, 11.83832], [2.192516, 1.691121, 10.987807], [0.741096, 4.151524, 10.394323], [2.192516, 6.624598, 9.776451], [0.737138, 9.040418, 8.910714], [2.192516, 2.64668, 8.204942], [0.735589, 5.105989, 7.701205], [2.192516, 7.474244, 7.017523], [0.737603, 3.13279, 5.768385], [3.615158, 8.855462, 17.487688], [5.098732, 2.591859, 18.185276], [3.604359, 4.974182, 18.791191], [5.10706, 7.434744, 19.686558], [3.646439, 1.114327, 20.285125], [5.092628, 3.569381, 20.942605], [3.645026, 5.980002, 21.685372], [5.102267, 8.418032, 22.395426], [3.647989, 1.242662, 0.304752], [5.10431, 3.677421, 1.012175], [3.648101, 6.095014, 1.771826], [5.106091, 8.521739, 2.39035], [3.648493, 2.237396, 3.048049], [5.108008, 4.684602, 3.861588], [3.648197, 7.035823, 4.574417], [5.107575, 0.741837, 5.112679], [5.099971, 6.504814, 17.037072], [3.653678, 2.281908, 15.749481], [5.10311, 4.630843, 15.060733], [3.605096, 7.192165, 14.787386], [5.108761, 0.701505, 13.866117], [3.636751, 3.156946, 13.051496], [5.102693, 5.649225, 12.433308], [3.647474, 8.04769, 11.83832], [5.104174, 1.691997, 10.977776], [3.643936, 4.151524, 10.394323], [5.107182, 6.631866, 9.744224], [3.647895, 9.040418, 8.910714], [5.107251, 2.638764, 8.188991], [3.649444, 5.105989, 7.701205], [5.106079, 7.474296, 7.007637], [3.64743, 3.13279, 5.768385], [6.566997, 8.917251, 17.594237], [8.035262, 2.591859, 18.185276], [6.566997, 4.959168, 18.898284], [8.026934, 7.434744, 19.686558], [6.566997, 1.145027, 20.327793], [8.041366, 3.569381, 20.942605], [6.566997, 5.981684, 21.7154], [8.031727, 8.418032, 22.395426], [6.566997, 1.247938, 0.321783], [8.029684, 3.677421, 1.012175], [6.566997, 6.095317, 1.776187], [8.027903, 8.521739, 2.39035], [6.566997, 2.237389, 3.048929], [8.025986, 4.684602, 3.861588], [6.566997, 7.037018, 4.573104], [8.026418, 0.741837, 5.112679], [8.034023, 6.504814, 17.037072], [6.566997, 2.25066, 15.76085], [8.030883, 4.630843, 15.060733], [6.566997, 7.105042, 14.622413], [8.025233, 0.701505, 13.866117], [6.566997, 3.124957, 13.030214], [8.031301, 5.649225, 12.433308], [6.566997, 8.063975, 11.807907], [8.029819, 1.691997, 10.977776], [6.566997, 4.13635, 10.369244], [8.026811, 6.631866, 9.744224], [6.566997, 9.04163, 8.899043], [8.026742, 2.638764, 8.188991], [6.566997, 5.106258, 7.687984], [8.027914, 7.474296, 7.007637], [6.566997, 3.130479, 5.764342]]}, "relaxed_by_dft_angstrom": {"symbols": ["Au", "Au", "Au", "Au", "Au", "Au", "Au", "Au", "Au", "Au", "Au", "Au", "Au", "Au", "Au", "Au", "Ni", "Au", "Au", "Au", "Au", "Au", "Au", "Au", "Au", "Au", "Au", "Au", "Au", "Au", "Au", "Au", "Au", "Au", "Au", "Au", "Au", "Au", "Au", "Au", "Au", "Au", "Au", "Au", "Au", "Au", "Au", "Au", "Au", "Au", "Au", "Au", "Au", "Au", "Au", "Au", "Au", "Au", "Au", "Au", "Au", "Au", "Au", "Au", "Au", "Au", "Au", "Au", "Au", "Au", "Au", "Au", "Au", "Au", "Au", "Au", "Au", "Au", "Au", "Au", "Au", "Au", "Au", "Au", "Au", "Au", "Au", "Au", "Au", "Au", "Au", "Au", "Au", "Au", "Au", "Au"], "cell": [[8.748961, 0.0, 0.0], [0.0, 8.748961, 0.0], [0.0, 0.874896, 22.723757]], "positions": [[0.774099, 8.849023, 17.490564], [2.192516, 2.550524, 18.187891], [0.784051, 4.980342, 18.787378], [2.192516, 7.408187, 19.605427], [0.737296, 1.111575, 20.299995], [2.192516, 3.565193, 20.927647], [0.740525, 5.978773, 21.68553], [2.192516, 8.402485, 22.372101], [0.736008, 1.244787, 0.30822], [2.192516, 3.678106, 1.001814], [0.737316, 6.094187, 1.773706], [2.192516, 8.521961, 2.379232], [0.736333, 2.23622, 3.044077], [2.192516, 4.680991, 3.856228], [0.737035, 7.031895, 4.575618], [2.192516, 0.734373, 5.11094], [2.192516, 6.576029, 17.083515], [0.73502, 2.29075, 15.758959], [2.192516, 4.731544, 15.270842], [0.781475, 7.199337, 14.786918], [2.192516, 0.746902, 13.847426], [0.748167, 3.156258, 13.052722], [2.192516, 5.651492, 12.524172], [0.736918, 8.049427, 11.838844], [2.192516, 1.692168, 10.984466], [0.739835, 4.147415, 10.390186], [2.192516, 6.62476, 9.771868], [0.736026, 9.041759, 8.913774], [2.192516, 2.643582, 8.199392], [0.734731, 5.104341, 7.697334], [2.192516, 7.474433, 7.019314], [0.736923, 3.126771, 5.764322], [3.610934, 8.849023, 17.490564], [5.095328, 2.587186, 18.193558], [3.600981, 4.980342, 18.787378], [5.10976, 7.433007, 19.687685], [3.647736, 1.111575, 20.299995], [5.091852, 3.57063, 20.93985], [3.644508, 5.978773, 21.68553], [5.10548, 8.409408, 22.39919], [3.649025, 1.244787, 0.30822], [5.104845, 3.679795, 1.010104], [3.647716, 6.094187, 1.773706], [5.106957, 8.520027, 2.387952], [3.6487, 2.23622, 3.044077], [5.107616, 4.682075, 3.860512], [3.647998, 7.031895, 4.575618], [5.107843, 0.737661, 5.106592], [5.100944, 6.509784, 17.035819], [3.650012, 2.29075, 15.758959], [5.102538, 4.636788, 15.055768], [3.603558, 7.199337, 14.786918], [5.107968, 0.706198, 13.871923], [3.636866, 3.156258, 13.052722], [5.102876, 5.648001, 12.42491], [3.648114, 8.049427, 11.838844], [5.104397, 1.693628, 10.980899], [3.645198, 4.147415, 10.390186], [5.107721, 6.634192, 9.741731], [3.649007, 9.041759, 8.913774], [5.107483, 2.640154, 8.188333], [3.650301, 5.104341, 7.697334], [5.106359, 7.478648, 7.008626], [3.64811, 3.126771, 5.764322], [6.566997, 8.920946, 17.597842], [8.038665, 2.587186, 18.193558], [6.566997, 4.952322, 18.888142], [8.024234, 7.433007, 19.687685], [6.566997, 1.143039, 20.338811], [8.042142, 3.57063, 20.93985], [6.566997, 5.973706, 21.710447], [8.028514, 8.409408, 22.39919], [6.566997, 1.251002, 0.325042], [8.029149, 3.679795, 1.010104], [6.566997, 6.093354, 1.779973], [8.027037, 8.520027, 2.387952], [6.566997, 2.238931, 3.047317], [8.026377, 4.682075, 3.860512], [6.566997, 7.031608, 4.576399], [8.026151, 0.737661, 5.106592], [8.033049, 6.509784, 17.035819], [6.566997, 2.260989, 15.768948], [8.031455, 4.636788, 15.055768], [6.566997, 7.111794, 14.618301], [8.026026, 0.706198, 13.871923], [6.566997, 3.125052, 13.034135], [8.031118, 5.648001, 12.42491], [6.566997, 8.06569, 11.811688], [8.029597, 1.693628, 10.980899], [6.566997, 4.134342, 10.368888], [8.026273, 6.634192, 9.741731], [6.566997, 9.043718, 8.90682], [8.026511, 2.640154, 8.188333], [6.566997, 5.10671, 7.686248], [8.027635, 7.478648, 7.008626], [6.566997, 3.125671, 5.763165]]}}, {"cell": "Σ9(221) tilt boundary with one Ni", "site": "in place of one Au, 0.1 Å from site 6, with like sites only 2.92 Å apart, 11 neighbours at 2.77–2.90 Å and the next at 4.11", "energy_from_the_grain_eV": 0.122, "k_mesh": [4, 4, 2], "energy_eV": -1256374.8352149886, "stress_GPa": [[2.29, -0.0, -0.0], [-0.0, 1.4847, -0.0226], [-0.0, -0.0226, 0.6731]], "total_site_moment_bohr_magnetons": 0.0, "start_made_by": "relaxation in the learned potential PET-OMat", "start_angstrom": {"symbols": ["Au", "Au", "Au", "Au", "Au", "Au", "Au", "Au", "Au", "Au", "Au", "Au", "Au", "Au", "Au", "Au", "Au", "Au", "Au", "Au", "Au", "Au", "Au", "Au", "Au", "Au", "Au", "Au", "Au", "Au", "Au", "Au", "Au", "Au", "Au", "Au", "Au", "Au", "Au", "Au", "Au", "Au", "Au", "Au", "Au", "Au", "Au", "Au", "Au", "Au", "Au", "Au", "Au", "Au", "Au", "Au", "Au", "Au", "Au", "Au", "Au", "Au", "Au", "Au", "Au", "Au", "Ni", "Au", "Au", "Au", "Au", "Au", "Au", "Au", "Au", "Au", "Au", "Au", "Au", "Au", "Au", "Au", "Au", "Au", "Au", "Au", "Au", "Au", "Au", "Au", "Au", "Au", "Au", "Au", "Au", "Au"], "cell": [[8.748961, 0.0, 0.0], [0.0, 8.748961, 0.0], [0.0, 0.874896, 22.723757]], "positions": [[0.70811, 8.948086, 17.639431], [2.192516, 2.665728, 18.187384], [0.709096, 5.028635, 18.923939], [2.192516, 7.482814, 19.703652], [0.719354, 1.194907, 20.321101], [2.192516, 3.60786, 20.962663], [0.739768, 6.025587, 21.733527], [2.192516, 8.466204, 22.401701], [0.727105, 1.282604, 0.313423], [2.192516, 3.697988, 1.028046], [0.731188, 6.116018, 1.778273], [2.192516, 8.543043, 2.391863], [0.732786, 2.244568, 3.050566], [2.192516, 4.693845, 3.860849], [0.73375, 7.044307, 4.563666], [2.192516, 0.742551, 5.121073], [2.192516, 6.554648, 17.030617], [0.737164, 2.215872, 15.771517], [2.192516, 4.592695, 15.093894], [0.726274, 7.063858, 14.640474], [2.192516, 0.649677, 13.881745], [0.73513, 3.075806, 13.040063], [2.192516, 5.587564, 12.423691], [0.735875, 8.019964, 11.809582], [2.192516, 1.65348, 10.975354], [0.73407, 4.09948, 10.369466], [2.192516, 6.60583, 9.739334], [0.735381, 9.022727, 8.893024], [2.192516, 2.623798, 8.179618], [0.734261, 5.094216, 7.692095], [2.192516, 7.459566, 6.998989], [0.734647, 3.134085, 5.756996], [3.676923, 8.948086, 17.639431], [5.158448, 2.789881, 18.144814], [3.675937, 5.028635, 18.923939], [5.127174, 7.44004, 19.687989], [3.665679, 1.194907, 20.321101], [5.136483, 3.626604, 20.91198], [3.645265, 6.025587, 21.733527], [5.110794, 8.450316, 22.392712], [3.657927, 1.282604, 0.313423], [5.111005, 3.697649, 1.012667], [3.653845, 6.116018, 1.778273], [5.110836, 8.540113, 2.388161], [3.652247, 2.244568, 3.050566], [5.110981, 4.693968, 3.85907], [3.651283, 7.044307, 4.563666], [5.10893, 0.743007, 5.118884], [5.161975, 6.46576, 17.068459], [3.647869, 2.215872, 15.771517], [5.106488, 4.580805, 15.083572], [3.658759, 7.063858, 14.640474], [5.104339, 0.649906, 13.873548], [3.649902, 3.075806, 13.040063], [5.107568, 5.590939, 12.422112], [3.649158, 8.019964, 11.809582], [5.107776, 1.652094, 10.968553], [3.650963, 4.09948, 10.369466], [5.108354, 6.606615, 9.737617], [3.649652, 9.022727, 8.893024], [5.109216, 2.621478, 8.176041], [3.650772, 5.094216, 7.692095], [5.110168, 7.459415, 6.997117], [3.650386, 3.134085, 5.756996], [6.566997, 8.96732, 17.627755], [7.975546, 2.789881, 18.144814], [6.566997, 5.078778, 19.037167], [8.00682, 7.44004, 19.687989], [6.566997, 1.179573, 20.315822], [7.997511, 3.626604, 20.91198], [6.566997, 5.99641, 21.677426], [8.0232, 8.450316, 22.392712], [6.566997, 1.278189, 0.307224], [8.022989, 3.697649, 1.012667], [6.566997, 6.106143, 1.752009], [8.023158, 8.540113, 2.388161], [6.566997, 2.24471, 3.045779], [8.023012, 4.693968, 3.85907], [6.566997, 7.047072, 4.552515], [8.025063, 0.743007, 5.118884], [7.972019, 6.46576, 17.068459], [6.566997, 2.206871, 15.740376], [8.027506, 4.580805, 15.083572], [6.566997, 7.064092, 14.631655], [8.029655, 0.649906, 13.873548], [6.566997, 3.075364, 13.026947], [8.026426, 5.590939, 12.422112], [6.566997, 8.021608, 11.807636], [8.026218, 1.652094, 10.968553], [6.566997, 4.102533, 10.367042], [8.02564, 6.606615, 9.737617], [6.566997, 9.020947, 8.892357], [8.024778, 2.621478, 8.176041], [6.566997, 5.093031, 7.69022], [8.023825, 7.459415, 6.997117], [6.566997, 3.133132, 5.754341]]}, "relaxed_by_dft_angstrom": {"symbols": ["Au", "Au", "Au", "Au", "Au", "Au", "Au", "Au", "Au", "Au", "Au", "Au", "Au", "Au", "Au", "Au", "Au", "Au", "Au", "Au", "Au", "Au", "Au", "Au", "Au", "Au", "Au", "Au", "Au", "Au", "Au", "Au", "Au", "Au", "Au", "Au", "Au", "Au", "Au", "Au", "Au", "Au", "Au", "Au", "Au", "Au", "Au", "Au", "Au", "Au", "Au", "Au", "Au", "Au", "Au", "Au", "Au", "Au", "Au", "Au", "Au", "Au", "Au", "Au", "Au", "Au", "Ni", "Au", "Au", "Au", "Au", "Au", "Au", "Au", "Au", "Au", "Au", "Au", "Au", "Au", "Au", "Au", "Au", "Au", "Au", "Au", "Au", "Au", "Au", "Au", "Au", "Au", "Au", "Au", "Au", "Au"], "cell": [[8.748961, 0.0, 0.0], [0.0, 8.748961, 0.0], [0.0, 0.874896, 22.723757]], "positions": [[0.701823, 8.951446, 17.646426], [2.192516, 2.665808, 18.193784], [0.712196, 5.031365, 18.924938], [2.192516, 7.482488, 19.704804], [0.717316, 1.188679, 20.326958], [2.192516, 3.602125, 20.964019], [0.742372, 6.019878, 21.735945], [2.192516, 8.46195, 22.407096], [0.725214, 1.286479, 0.311804], [2.192516, 3.699799, 1.030831], [0.732504, 6.117938, 1.783119], [2.192516, 8.547509, 2.388549], [0.730927, 2.247274, 3.048145], [2.192516, 4.692453, 3.862456], [0.734241, 7.04428, 4.56334], [2.192516, 0.741032, 5.118501], [2.192516, 6.564443, 17.030765], [0.736489, 2.217843, 15.776665], [2.192516, 4.595658, 15.097219], [0.725671, 7.06739, 14.642187], [2.192516, 0.652144, 13.883806], [0.735589, 3.077182, 13.043135], [2.192516, 5.587625, 12.423168], [0.735743, 8.020288, 11.81165], [2.192516, 1.654575, 10.976365], [0.734479, 4.098449, 10.369478], [2.192516, 6.605149, 9.738439], [0.735345, 9.019354, 8.898051], [2.192516, 2.61968, 8.177703], [0.734309, 5.091061, 7.690487], [2.192516, 7.458393, 6.998732], [0.733376, 3.129876, 5.75517], [3.68321, 8.951446, 17.646426], [5.1636, 2.809279, 18.146897], [3.672837, 5.031365, 18.924938], [5.1289, 7.429739, 19.689014], [3.667716, 1.188679, 20.326958], [5.138549, 3.622572, 20.901905], [3.64266, 6.019878, 21.735945], [5.111817, 8.44002, 22.394543], [3.659818, 1.286479, 0.311804], [5.112141, 3.702903, 1.008935], [3.652529, 6.117938, 1.783119], [5.111505, 8.54232, 2.379901], [3.654106, 2.247274, 3.048145], [5.111889, 4.694452, 3.859343], [3.650792, 7.04428, 4.56334], [5.108726, 0.739463, 5.112443], [5.166386, 6.46853, 17.071173], [3.648543, 2.217843, 15.776665], [5.105733, 4.585354, 15.082607], [3.659362, 7.06739, 14.642187], [5.104485, 0.654381, 13.873314], [3.649443, 3.077182, 13.043135], [5.107606, 5.590739, 12.41939], [3.649289, 8.020288, 11.81165], [5.107883, 1.652719, 10.970485], [3.650554, 4.098449, 10.369478], [5.10871, 6.604813, 9.735755], [3.649688, 9.019354, 8.898051], [5.108594, 2.618786, 8.176743], [3.650724, 5.091061, 7.690487], [5.109924, 7.45969, 6.997509], [3.651657, 3.129876, 5.75517], [6.566997, 8.973119, 17.629268], [7.970394, 2.809279, 18.146897], [6.566997, 5.073646, 19.014309], [8.005094, 7.429739, 19.689014], [6.566997, 1.166327, 20.32059], [7.995445, 3.622572, 20.901905], [6.566997, 5.984912, 21.668398], [8.022176, 8.44002, 22.394543], [6.566997, 1.284183, 0.302486], [8.021852, 3.702903, 1.008935], [6.566997, 6.108095, 1.756806], [8.022489, 8.54232, 2.379901], [6.566997, 2.248017, 3.04127], [8.022104, 4.694452, 3.859343], [6.566997, 7.046908, 4.555171], [8.025268, 0.739463, 5.112443], [7.967608, 6.46853, 17.071173], [6.566997, 2.211668, 15.741123], [8.028261, 4.585354, 15.082607], [6.566997, 7.069509, 14.631291], [8.029509, 0.654381, 13.873314], [6.566997, 3.079489, 13.027018], [8.026388, 5.590739, 12.41939], [6.566997, 8.020878, 11.809248], [8.026111, 1.652719, 10.970485], [6.566997, 4.100644, 10.363853], [8.025284, 6.604813, 9.735755], [6.566997, 9.019042, 8.897177], [8.0254, 2.618786, 8.176743], [6.566997, 5.089753, 7.68603], [8.02407, 7.45969, 6.997509], [6.566997, 3.125573, 5.752431]]}}, {"cell": "Σ9(221) tilt boundary with one Ni", "site": "interstitial, with like sites only 2.91 Å apart, 8 neighbours at 2.45–2.63 Å and the next at 3.57", "energy_from_the_grain_eV": 0.13, "k_mesh": [4, 4, 2], "energy_eV": -1269538.301661846, "stress_GPa": [[1.171, -0.0, -0.0], [-0.0, 0.0974, -0.0636], [-0.0, -0.0636, -0.8719]], "total_site_moment_bohr_magnetons": 0.0, "start_made_by": "relaxation in the learned potential PET-OMat", "start_angstrom": {"symbols": ["Au", "Au", "Au", "Au", "Au", "Au", "Au", "Au", "Au", "Au", "Au", "Au", "Au", "Au", "Au", "Au", "Au", "Au", "Au", "Au", "Au", "Au", "Au", "Au", "Au", "Au", "Au", "Au", "Au", "Au", "Au", "Au", "Au", "Au", "Au", "Au", "Au", "Au", "Au", "Au", "Au", "Au", "Au", "Au", "Au", "Au", "Au", "Au", "Au", "Au", "Au", "Au", "Au", "Au", "Au", "Au", "Au", "Au", "Au", "Au", "Au", "Au", "Au", "Au", "Au", "Au", "Au", "Au", "Au", "Au", "Au", "Au", "Au", "Au", "Au", "Au", "Au", "Au", "Au", "Au", "Au", "Au", "Au", "Au", "Au", "Au", "Au", "Au", "Au", "Au", "Au", "Au", "Au", "Au", "Au", "Au", "Ni"], "cell": [[8.748961, 0.0, 0.0], [0.0, 8.748961, 0.0], [0.0, 0.874896, 22.723757]], "positions": [[0.733886, 8.958358, 17.681291], [2.175414, 2.697416, 18.161521], [0.733886, 5.031932, 18.889962], [2.183087, 7.443967, 19.748473], [0.733886, 1.177296, 20.369988], [2.185903, 3.596348, 20.975508], [0.733886, 5.991864, 21.752443], [2.187113, 8.429596, 22.448303], [0.733886, 1.264531, 0.352257], [2.190894, 3.687526, 1.048384], [0.733886, 6.099806, 1.801697], [2.190082, 8.530457, 2.424752], [0.733886, 2.236204, 3.069136], [2.18907, 4.690352, 3.87691], [0.733886, 7.043383, 4.569608], [2.191749, 0.740828, 5.13995], [2.198593, 6.587054, 17.009357], [0.733886, 2.164336, 15.73935], [2.179451, 4.57145, 15.143298], [0.733886, 7.06346, 14.604624], [2.205466, 0.653498, 13.828467], [0.733886, 3.068381, 13.044759], [2.177687, 5.594275, 12.43721], [0.733886, 8.023964, 11.781792], [2.195131, 1.670017, 10.956736], [0.733886, 4.102364, 10.378797], [2.177596, 6.584427, 9.714674], [0.733886, 9.021479, 8.89244], [2.189801, 2.620975, 8.174542], [0.733886, 5.079978, 7.685147], [2.183232, 7.448981, 6.995319], [0.733886, 3.127392, 5.760405], [3.587211, 8.981873, 17.79157], [5.108367, 2.676795, 18.182195], [3.642418, 4.999418, 18.918632], [5.108367, 7.450221, 19.752252], [3.64443, 1.186329, 20.427258], [5.108367, 3.592419, 20.98757], [3.649647, 5.994524, 21.753271], [5.108367, 8.425277, 22.455665], [3.650702, 1.268834, 0.37681], [5.108367, 3.692945, 1.052477], [3.64731, 6.100507, 1.803668], [5.108367, 8.524079, 2.430836], [3.649576, 2.237856, 3.071075], [5.108367, 4.693657, 3.877858], [3.648054, 7.04153, 4.574857], [5.108367, 0.743713, 5.13815], [5.108367, 6.505996, 17.062486], [3.648325, 2.21252, 15.728311], [5.108367, 4.59659, 15.078915], [3.634812, 7.04235, 14.531783], [5.108367, 0.82348, 13.471924], [3.612652, 3.175683, 13.009491], [5.108367, 5.61613, 12.385818], [3.619577, 8.009841, 11.700596], [5.108367, 1.719494, 10.841332], [3.6381, 4.130963, 10.335267], [5.108367, 6.5958, 9.694425], [3.638355, 9.017294, 8.853113], [5.108367, 2.612896, 8.13241], [3.649783, 5.090152, 7.660207], [5.108367, 7.451569, 6.9888], [3.644546, 3.130355, 5.748898], [6.629523, 8.981873, 17.79157], [8.041319, 2.697416, 18.161521], [6.574315, 4.999418, 18.918632], [8.033646, 7.443967, 19.748473], [6.572303, 1.186329, 20.427258], [8.03083, 3.596348, 20.975508], [6.567086, 5.994524, 21.753271], [8.02962, 8.429596, 22.448303], [6.566031, 1.268834, 0.37681], [8.025839, 3.687526, 1.048384], [6.569423, 6.100507, 1.803668], [8.026651, 8.530457, 2.424752], [6.567157, 2.237856, 3.071075], [8.027663, 4.690352, 3.87691], [6.568679, 7.04153, 4.574857], [8.024984, 0.740828, 5.13995], [8.018141, 6.587054, 17.009357], [6.568408, 2.21252, 15.728311], [8.037282, 4.57145, 15.143298], [6.581921, 7.04235, 14.531783], [8.011267, 0.653498, 13.828467], [6.604081, 3.175683, 13.009491], [8.039047, 5.594275, 12.43721], [6.597156, 8.009841, 11.700596], [8.021602, 1.670017, 10.956736], [6.578633, 4.130963, 10.335267], [8.039137, 6.584427, 9.714674], [6.578378, 9.017294, 8.853113], [8.026932, 2.620975, 8.174542], [6.56695, 5.090152, 7.660207], [8.033501, 7.448981, 6.995319], [6.572187, 3.130355, 5.748898], [5.108367, 8.76808, 15.801355]]}, "relaxed_by_dft_angstrom": {"symbols": ["Au", "Au", "Au", "Au", "Au", "Au", "Au", "Au", "Au", "Au", "Au", "Au", "Au", "Au", "Au", "Au", "Au", "Au", "Au", "Au", "Au", "Au", "Au", "Au", "Au", "Au", "Au", "Au", "Au", "Au", "Au", "Au", "Au", "Au", "Au", "Au", "Au", "Au", "Au", "Au", "Au", "Au", "Au", "Au", "Au", "Au", "Au", "Au", "Au", "Au", "Au", "Au", "Au", "Au", "Au", "Au", "Au", "Au", "Au", "Au", "Au", "Au", "Au", "Au", "Au", "Au", "Au", "Au", "Au", "Au", "Au", "Au", "Au", "Au", "Au", "Au", "Au", "Au", "Au", "Au", "Au", "Au", "Au", "Au", "Au", "Au", "Au", "Au", "Au", "Au", "Au", "Au", "Au", "Au", "Au", "Au", "Ni"], "cell": [[8.748961, 0.0, 0.0], [0.0, 8.748961, 0.0], [0.0, 0.874896, 22.723757]], "positions": [[0.733886, 8.961814, 17.684136], [2.175142, 2.708127, 18.172378], [0.733886, 5.040655, 18.902985], [2.182752, 7.446574, 19.748163], [0.733886, 1.178065, 20.374906], [2.188063, 3.596814, 20.978679], [0.733886, 5.992991, 21.757688], [2.186758, 8.430206, 22.450288], [0.733886, 1.268299, 0.352723], [2.191852, 3.690853, 1.051056], [0.733886, 6.100796, 1.804822], [2.190417, 8.531791, 2.42097], [0.733886, 2.237316, 3.067999], [2.188761, 4.689196, 3.880442], [0.733886, 7.043167, 4.5676], [2.192244, 0.736657, 5.137174], [2.196455, 6.582654, 17.002841], [0.733886, 2.18037, 15.746621], [2.184303, 4.574281, 15.12285], [0.733886, 7.061532, 14.59311], [2.200643, 0.654156, 13.836319], [0.733886, 3.066105, 13.037605], [2.18059, 5.593334, 12.421115], [0.733886, 8.029561, 11.778823], [2.196518, 1.668623, 10.952483], [0.733886, 4.098159, 10.369541], [2.180551, 6.585771, 9.710215], [0.733886, 9.019786, 8.897731], [2.188837, 2.618653, 8.16968], [0.733886, 5.078822, 7.680514], [2.182282, 7.45156, 6.996159], [0.733886, 3.119583, 5.759365], [3.5761, 8.991101, 17.795537], [5.108367, 2.686897, 18.186118], [3.645576, 5.010227, 18.922513], [5.108367, 7.457652, 19.745793], [3.646009, 1.182498, 20.433245], [5.108367, 3.594963, 20.989607], [3.65023, 5.999313, 21.755423], [5.108367, 8.424992, 22.460897], [3.649846, 1.273643, 0.376331], [5.108367, 3.696836, 1.051836], [3.647981, 6.102082, 1.808681], [5.108367, 8.529056, 2.426829], [3.650374, 2.239229, 3.071594], [5.108367, 4.689705, 3.879274], [3.648027, 7.038868, 4.574108], [5.108367, 0.739144, 5.136806], [5.108367, 6.507895, 17.047829], [3.645616, 2.206216, 15.73905], [5.108367, 4.584323, 15.071744], [3.636056, 7.042912, 14.529206], [5.108367, 0.808375, 13.493396], [3.614416, 3.156582, 13.009739], [5.108367, 5.607102, 12.379881], [3.622201, 8.009074, 11.704671], [5.108367, 1.710778, 10.851441], [3.640789, 4.12313, 10.33219], [5.108367, 6.593763, 9.69059], [3.643819, 9.019553, 8.853991], [5.108367, 2.61717, 8.133906], [3.649418, 5.089469, 7.655951], [5.108367, 7.4507, 6.986972], [3.644779, 3.123209, 5.74875], [6.640633, 8.991101, 17.795537], [8.041592, 2.708127, 18.172378], [6.571157, 5.010227, 18.922513], [8.033981, 7.446574, 19.748163], [6.570724, 1.182498, 20.433245], [8.02867, 3.596814, 20.978679], [6.566503, 5.999313, 21.755423], [8.029975, 8.430206, 22.450288], [6.566887, 1.273643, 0.376331], [8.024881, 3.690853, 1.051056], [6.568752, 6.102082, 1.808681], [8.026317, 8.531791, 2.42097], [6.566359, 2.239229, 3.071594], [8.027972, 4.689196, 3.880442], [6.568706, 7.038868, 4.574108], [8.024489, 0.736657, 5.137174], [8.020278, 6.582654, 17.002841], [6.571117, 2.206216, 15.73905], [8.03243, 4.574281, 15.12285], [6.580677, 7.042912, 14.529206], [8.01609, 0.654156, 13.836319], [6.602317, 3.156582, 13.009739], [8.036143, 5.593334, 12.421115], [6.594533, 8.009074, 11.704671], [8.020216, 1.668623, 10.952483], [6.575944, 4.12313, 10.33219], [8.036182, 6.585771, 9.710215], [6.572914, 9.019553, 8.853991], [8.027896, 2.618653, 8.16968], [6.567315, 5.089469, 7.655951], [8.034452, 7.45156, 6.996159], [6.571954, 3.123209, 5.74875], [5.108367, 8.769174, 15.811914]]}}, {"cell": "clean Σ11(113) tilt boundary", "k_mesh": [4, 4, 2], "energy_eV": -1263695.1050534805, "stress_GPa": [[1.6013, 0.0228, -0.0602], [0.0228, 1.009, -0.0839], [-0.0602, -0.0839, 0.1366]], "total_site_moment_bohr_magnetons": 0.0, "start_made_by": "relaxation in the learned potential PET-OMat", "start_angstrom": {"symbols": ["Au", "Au", "Au", "Au", "Au", "Au", "Au", "Au", "Au", "Au", "Au", "Au", "Au", "Au", "Au", "Au", "Au", "Au", "Au", "Au", "Au", "Au", "Au", "Au", "Au", "Au", "Au", "Au", "Au", "Au", "Au", "Au", "Au", "Au", "Au", "Au", "Au", "Au", "Au", "Au", "Au", "Au", "Au", "Au", "Au", "Au", "Au", "Au", "Au", "Au", "Au", "Au", "Au", "Au", "Au", "Au", "Au", "Au", "Au", "Au", "Au", "Au", "Au", "Au", "Au", "Au", "Au", "Au", "Au", "Au", "Au", "Au", "Au", "Au", "Au", "Au", "Au", "Au", "Au", "Au", "Au", "Au", "Au", "Au", "Au", "Au", "Au", "Au", "Au", "Au", "Au", "Au", "Au", "Au", "Au", "Au"], "cell": [[8.748961, 0.0, -0.0], [0.0, 9.672341, 0.0], [-1.45816, 0.322411, 20.203903]], "positions": [[1.474496, 0.889188, 15.903014], [1.472455, 3.501271, 17.052538], [0.012107, 1.27836, 18.371809], [0.009896, 3.880504, 19.562474], [2.925532, 1.340649, 0.649553], [2.923322, 3.942793, 1.840217], [1.462973, 1.719882, 3.159488], [1.460933, 4.331966, 4.309012], [0.013176, 3.117841, 14.535569], [1.46879, 0.89803, 13.159774], [1.469209, 3.515287, 12.022887], [0.009664, 1.307419, 10.686783], [2.925765, 3.913735, 9.525243], [1.46622, 1.705866, 8.18914], [1.466639, 4.323123, 7.052253], [2.922253, 2.103312, 5.676458], [2.932656, 5.725358, 15.903014], [2.930615, 8.337442, 17.052538], [1.470267, 6.114531, 18.371809], [1.468057, 8.716675, 19.562474], [4.383692, 6.17682, 0.649553], [4.381482, 8.778964, 1.840217], [2.921134, 6.556053, 3.159488], [2.919093, 9.168136, 4.309012], [1.471336, 7.954012, 14.535569], [2.92695, 5.734201, 13.159774], [2.927369, 8.351458, 12.022887], [1.467824, 6.143589, 10.686783], [4.383925, 8.749905, 9.525243], [2.92438, 6.542037, 8.18914], [2.924799, 9.159294, 7.052253], [4.380413, 6.939483, 5.676458], [4.390816, 0.889188, 15.903014], [4.388776, 3.501271, 17.052538], [2.928428, 1.27836, 18.371809], [2.926217, 3.880504, 19.562474], [5.841853, 1.340649, 0.649553], [5.839642, 3.942793, 1.840217], [4.379294, 1.719882, 3.159488], [4.377253, 4.331966, 4.309012], [2.929496, 3.117841, 14.535569], [4.38511, 0.89803, 13.159774], [4.385529, 3.515287, 12.022887], [2.925984, 1.307419, 10.686783], [5.842086, 3.913735, 9.525243], [4.382541, 1.705866, 8.18914], [4.382959, 4.323123, 7.052253], [5.838574, 2.103312, 5.676458], [5.848977, 5.725358, 15.903014], [5.846936, 8.337442, 17.052538], [4.386588, 6.114531, 18.371809], [4.384377, 8.716675, 19.562474], [7.300013, 6.17682, 0.649553], [7.297802, 8.778964, 1.840217], [5.837454, 6.556053, 3.159488], [5.835413, 9.168136, 4.309012], [4.387656, 7.954012, 14.535569], [5.84327, 5.734201, 13.159774], [5.843689, 8.351458, 12.022887], [4.384144, 6.143589, 10.686783], [7.300246, 8.749905, 9.525243], [5.840701, 6.542037, 8.18914], [5.84112, 9.159294, 7.052253], [7.296734, 6.939483, 5.676458], [7.307137, 0.889188, 15.903014], [7.305096, 3.501271, 17.052538], [5.844748, 1.27836, 18.371809], [5.842537, 3.880504, 19.562474], [0.009212, 1.340649, 0.649553], [0.007001, 3.942793, 1.840217], [7.295614, 1.719882, 3.159488], [7.293574, 4.331966, 4.309012], [5.845817, 3.117841, 14.535569], [7.301431, 0.89803, 13.159774], [7.30185, 3.515287, 12.022887], [5.842305, 1.307419, 10.686783], [0.009445, 3.913735, 9.525243], [7.298861, 1.705866, 8.18914], [7.29928, 4.323123, 7.052253], [0.005933, 2.103312, 5.676458], [0.016336, 5.725358, 15.903014], [0.014295, 8.337442, 17.052538], [7.302908, 6.114531, 18.371809], [7.300698, 8.716675, 19.562474], [1.467372, 6.17682, 0.649553], [1.465161, 8.778964, 1.840217], [0.004813, 6.556053, 3.159488], [0.002772, 9.168136, 4.309012], [7.303977, 7.954012, 14.535569], [0.010629, 5.734201, 13.159774], [0.011048, 8.351458, 12.022887], [7.300465, 6.143589, 10.686783], [1.467605, 8.749905, 9.525243], [0.00806, 6.542037, 8.18914], [0.008479, 9.159294, 7.052253], [1.464093, 6.939483, 5.676458]]}, "relaxed_by_dft_angstrom": {"symbols": ["Au", "Au", "Au", "Au", "Au", "Au", "Au", "Au", "Au", "Au", "Au", "Au", "Au", "Au", "Au", "Au", "Au", "Au", "Au", "Au", "Au", "Au", "Au", "Au", "Au", "Au", "Au", "Au", "Au", "Au", "Au", "Au", "Au", "Au", "Au", "Au", "Au", "Au", "Au", "Au", "Au", "Au", "Au", "Au", "Au", "Au", "Au", "Au", "Au", "Au", "Au", "Au", "Au", "Au", "Au", "Au", "Au", "Au", "Au", "Au", "Au", "Au", "Au", "Au", "Au", "Au", "Au", "Au", "Au", "Au", "Au", "Au", "Au", "Au", "Au", "Au", "Au", "Au", "Au", "Au", "Au", "Au", "Au", "Au", "Au", "Au", "Au", "Au", "Au", "Au", "Au", "Au", "Au", "Au", "Au", "Au"], "cell": [[8.748961, 0.0, 0.0], [0.0, 9.672341, 0.0], [-1.45816, 0.322411, 20.203903]], "positions": [[1.462733, 0.82337, 15.901835], [1.465332, 3.448402, 17.048125], [0.008065, 1.247848, 18.374719], [0.009498, 3.867455, 19.557189], [2.92593, 1.353698, 0.654838], [2.927363, 3.973306, 1.837307], [1.470097, 1.772751, 3.163901], [1.472696, 4.397784, 4.310191], [0.010022, 3.039723, 14.536268], [1.473554, 0.843399, 13.15572], [1.470501, 3.47619, 12.028495], [0.010741, 1.298794, 10.679949], [2.924688, 3.92236, 9.532078], [1.464928, 1.744964, 8.183531], [1.461875, 4.377754, 7.056307], [2.925407, 2.181431, 5.675758], [2.920893, 5.65954, 15.901835], [2.923492, 8.284573, 17.048125], [1.466226, 6.084018, 18.374719], [1.467659, 8.703626, 19.557189], [4.384091, 6.189869, 0.654838], [4.385524, 8.809476, 1.837307], [2.928257, 6.608922, 3.163901], [2.930856, 9.233954, 4.310191], [1.468182, 7.875893, 14.536268], [2.931714, 5.67957, 13.15572], [2.928662, 8.31236, 12.028495], [1.468901, 6.134964, 10.679949], [4.382848, 8.75853, 9.532078], [2.923088, 6.581134, 8.183531], [2.920035, 9.213925, 7.056307], [4.383567, 7.017601, 5.675758], [4.379053, 0.82337, 15.901835], [4.381652, 3.448402, 17.048125], [2.924386, 1.247848, 18.374719], [2.925819, 3.867455, 19.557189], [5.842251, 1.353698, 0.654838], [5.843684, 3.973306, 1.837307], [4.386417, 1.772751, 3.163901], [4.389017, 4.397784, 4.310191], [2.926343, 3.039723, 14.536268], [4.389874, 0.843399, 13.15572], [4.386822, 3.47619, 12.028495], [2.927061, 1.298794, 10.679949], [5.841008, 3.92236, 9.532078], [4.381248, 1.744964, 8.183531], [4.378195, 4.377754, 7.056307], [5.841727, 2.181431, 5.675758], [5.837213, 5.65954, 15.901835], [5.839812, 8.284573, 17.048125], [4.382546, 6.084018, 18.374719], [4.383979, 8.703626, 19.557189], [7.300411, 6.189869, 0.654838], [7.301844, 8.809476, 1.837307], [5.844578, 6.608922, 3.163901], [5.847177, 9.233954, 4.310191], [4.384503, 7.875893, 14.536268], [5.848035, 5.67957, 13.15572], [5.844982, 8.31236, 12.028495], [4.385221, 6.134964, 10.679949], [7.299168, 8.75853, 9.532078], [5.839408, 6.581134, 8.183531], [5.836355, 9.213925, 7.056307], [7.299887, 7.017601, 5.675758], [7.295373, 0.82337, 15.901835], [7.297973, 3.448402, 17.048125], [5.840706, 1.247848, 18.374719], [5.842139, 3.867455, 19.557189], [0.00961, 1.353698, 0.654838], [0.011043, 3.973306, 1.837307], [7.302738, 1.772751, 3.163901], [7.305337, 4.397784, 4.310191], [5.842663, 3.039723, 14.536268], [7.306195, 0.843399, 13.15572], [7.303142, 3.47619, 12.028495], [5.843382, 1.298794, 10.679949], [0.008368, 3.92236, 9.532078], [7.297568, 1.744964, 8.183531], [7.294516, 4.377754, 7.056307], [0.009086, 2.181431, 5.675758], [0.004572, 5.65954, 15.901835], [0.007172, 8.284573, 17.048125], [7.298866, 6.084018, 18.374719], [7.300299, 8.703626, 19.557189], [1.46777, 6.189869, 0.654838], [1.469203, 8.809476, 1.837307], [0.011937, 6.608922, 3.163901], [0.014536, 9.233954, 4.310191], [7.300823, 7.875893, 14.536268], [0.015394, 5.67957, 13.15572], [0.012341, 8.31236, 12.028495], [7.301542, 6.134964, 10.679949], [1.466528, 8.75853, 9.532078], [0.006767, 6.581134, 8.183531], [0.003715, 9.213925, 7.056307], [1.467247, 7.017601, 5.675758]]}}, {"cell": "Σ11(113) tilt boundary with one Ni", "site": "in place of one Au, 0.0 Å from site 4, with like sites only 2.86 Å apart, 12 neighbours at 2.79–2.95 Å and the next at 4.03", "energy_from_the_grain_eV": 0.024, "k_mesh": [4, 4, 2], "energy_eV": -1256376.3845823389, "stress_GPa": [[2.0376, 0.0152, -0.0658], [0.0152, 1.6274, -0.0574], [-0.0658, -0.0574, 0.8273]], "total_site_moment_bohr_magnetons": 0.0, "start_made_by": "relaxation in the learned potential PET-OMat", "start_angstrom": {"symbols": ["Au", "Au", "Au", "Au", "Au", "Au", "Au", "Au", "Au", "Au", "Au", "Au", "Ni", "Au", "Au", "Au", "Au", "Au", "Au", "Au", "Au", "Au", "Au", "Au", "Au", "Au", "Au", "Au", "Au", "Au", "Au", "Au", "Au", "Au", "Au", "Au", "Au", "Au", "Au", "Au", "Au", "Au", "Au", "Au", "Au", "Au", "Au", "Au", "Au", "Au", "Au", "Au", "Au", "Au", "Au", "Au", "Au", "Au", "Au", "Au", "Au", "Au", "Au", "Au", "Au", "Au", "Au", "Au", "Au", "Au", "Au", "Au", "Au", "Au", "Au", "Au", "Au", "Au", "Au", "Au", "Au", "Au", "Au", "Au", "Au", "Au", "Au", "Au", "Au", "Au", "Au", "Au", "Au", "Au", "Au", "Au"], "cell": [[8.748961, 0.0, 0.0], [0.0, 9.672341, 0.0], [-1.45816, 0.322411, 20.203903]], "positions": [[1.463325, 0.810031, 15.889036], [1.462829, 3.437763, 17.044951], [0.010741, 1.248747, 18.373484], [0.009567, 3.873417, 19.566739], [2.924998, 1.369361, 0.664638], [2.927669, 3.993306, 1.862568], [1.467186, 1.803056, 3.181574], [1.470591, 4.429974, 4.352453], [0.013969, 3.0204, 14.515219], [1.476597, 0.834734, 13.136991], [1.501814, 3.468033, 11.965206], [0.008972, 1.274466, 10.681519], [2.927463, 3.929859, 9.529859], [1.497076, 1.799123, 8.219752], [1.499243, 4.396953, 7.124281], [2.925608, 2.203621, 5.68574], [2.916974, 5.644926, 15.900105], [2.923924, 8.276442, 17.046173], [1.466737, 6.081048, 18.376733], [1.469502, 8.710325, 19.561487], [4.383709, 6.201013, 0.665851], [4.383676, 8.828723, 1.850147], [2.929222, 6.629054, 3.184044], [2.927128, 9.260129, 4.328484], [1.467578, 7.857822, 14.528408], [2.935159, 5.665451, 13.154965], [2.93097, 8.299098, 12.019929], [1.504994, 6.065517, 10.645726], [4.377908, 8.757042, 9.55263], [2.925936, 6.572877, 8.213295], [2.925592, 9.238178, 7.08237], [4.383164, 7.046497, 5.699148], [4.380079, 0.808999, 15.889939], [4.380721, 3.437117, 17.040569], [2.924774, 1.248733, 18.371653], [2.926263, 3.872889, 19.566029], [5.840203, 1.368917, 0.662053], [5.84321, 3.993313, 1.856167], [4.387372, 1.802879, 3.181745], [4.392336, 4.429184, 4.35413], [2.923966, 3.025842, 14.516801], [4.386542, 0.836335, 13.137658], [4.359499, 3.469132, 11.963429], [2.93064, 1.375211, 10.650211], [5.799863, 3.90874, 9.532325], [4.358667, 1.797715, 8.220606], [4.342802, 4.396194, 7.126844], [5.83703, 2.217571, 5.704405], [5.833205, 5.643095, 15.889954], [5.839713, 8.272548, 17.046326], [4.38293, 6.081753, 18.375102], [4.384726, 8.709845, 19.563029], [7.301214, 6.201583, 0.661138], [7.301257, 8.829536, 1.848905], [5.845516, 6.633451, 3.179284], [5.844136, 9.263923, 4.328066], [4.383799, 7.858437, 14.528357], [5.845861, 5.642848, 13.135506], [5.838998, 8.272566, 12.024191], [4.355966, 6.065784, 10.644514], [7.30281, 8.741961, 9.541534], [5.84564, 6.604667, 8.185147], [5.830958, 9.257458, 7.079302], [7.300772, 7.052174, 5.690368], [7.295656, 0.809254, 15.898427], [7.296147, 3.438847, 17.039812], [5.841076, 1.248018, 18.373615], [5.843066, 3.873665, 19.561466], [0.009109, 1.368623, 0.662617], [0.011998, 3.993356, 1.856123], [7.301558, 1.798899, 3.180319], [7.305389, 4.424231, 4.333996], [5.834104, 3.021398, 14.511719], [7.306577, 0.814904, 13.152292], [7.305821, 3.448351, 12.00994], [5.852776, 1.274517, 10.682668], [0.057571, 3.909052, 9.532462], [7.301765, 1.766396, 8.20109], [7.295458, 4.401244, 7.081987], [0.01438, 2.218586, 5.704065], [0.000986, 5.64289, 15.891461], [0.007857, 8.273317, 17.045159], [7.300098, 6.080867, 18.372515], [7.302267, 8.710306, 19.560954], [1.469263, 6.202088, 0.664063], [1.46885, 8.828818, 1.849618], [0.013426, 6.633503, 3.178649], [0.010874, 9.264191, 4.328878], [7.299902, 7.849497, 14.526676], [0.024422, 5.642659, 13.13751], [0.022522, 8.271446, 12.024092], [7.305826, 6.100964, 10.667804], [1.479715, 8.757595, 9.552671], [0.007703, 6.60496, 8.185459], [0.019982, 9.257984, 7.080187], [1.46885, 7.0478, 5.698951]]}, "relaxed_by_dft_angstrom": {"symbols": ["Au", "Au", "Au", "Au", "Au", "Au", "Au", "Au", "Au", "Au", "Au", "Au", "Ni", "Au", "Au", "Au", "Au", "Au", "Au", "Au", "Au", "Au", "Au", "Au", "Au", "Au", "Au", "Au", "Au", "Au", "Au", "Au", "Au", "Au", "Au", "Au", "Au", "Au", "Au", "Au", "Au", "Au", "Au", "Au", "Au", "Au", "Au", "Au", "Au", "Au", "Au", "Au", "Au", "Au", "Au", "Au", "Au", "Au", "Au", "Au", "Au", "Au", "Au", "Au", "Au", "Au", "Au", "Au", "Au", "Au", "Au", "Au", "Au", "Au", "Au", "Au", "Au", "Au", "Au", "Au", "Au", "Au", "Au", "Au", "Au", "Au", "Au", "Au", "Au", "Au", "Au", "Au", "Au", "Au", "Au", "Au"], "cell": [[8.748961, 0.0, 0.0], [0.0, 9.672341, 0.0], [-1.45816, 0.322411, 20.203903]], "positions": [[1.464343, 0.812219, 15.885711], [1.464188, 3.43639, 17.043958], [0.009431, 1.247189, 18.371985], [0.008293, 3.871818, 19.567313], [2.925563, 1.369107, 0.66239], [2.926999, 3.994565, 1.864231], [1.466924, 1.802707, 3.176753], [1.468376, 4.429151, 4.355602], [0.016786, 3.029004, 14.511108], [1.478001, 0.839029, 13.131417], [1.501993, 3.47877, 11.957136], [0.006902, 1.277684, 10.682783], [2.927789, 3.929002, 9.529088], [1.499216, 1.79645, 8.221697], [1.505495, 4.387657, 7.127854], [2.927904, 2.192423, 5.680133], [2.92167, 5.648022, 15.908408], [2.924297, 8.279663, 17.050088], [1.464439, 6.080764, 18.377224], [1.467322, 8.709792, 19.564111], [4.383095, 6.200305, 0.662675], [4.384847, 8.828439, 1.849565], [2.928338, 6.629557, 3.179094], [2.928627, 9.257587, 4.325991], [1.468355, 7.863996, 14.530656], [2.931847, 5.667224, 13.166234], [2.928773, 8.293865, 12.018006], [1.507747, 6.060111, 10.648532], [4.376581, 8.754846, 9.552687], [2.926022, 6.571284, 8.217098], [2.926317, 9.234421, 7.082254], [4.383401, 7.039429, 5.70029], [4.381245, 0.812862, 15.88681], [4.381637, 3.436875, 17.042648], [2.923932, 1.247654, 18.370729], [2.923861, 3.871249, 19.566943], [5.841365, 1.367434, 0.661541], [5.841743, 3.993214, 1.857093], [4.388448, 1.802832, 3.17788], [4.391635, 4.428814, 4.356257], [2.926229, 3.030458, 14.512822], [4.3845, 0.837989, 13.13267], [4.357934, 3.478514, 11.959958], [2.929561, 1.374409, 10.645851], [5.79569, 3.910774, 9.53009], [4.35593, 1.796833, 8.220289], [4.345626, 4.387914, 7.129041], [5.840141, 2.211322, 5.704364], [5.837345, 5.64652, 15.894709], [5.839482, 8.276129, 17.047148], [4.382771, 6.0809, 18.378602], [4.383294, 8.708495, 19.565309], [7.30108, 6.199367, 0.662752], [7.301265, 8.827436, 1.850409], [5.842792, 6.632736, 3.178172], [5.845048, 9.262987, 4.327848], [4.384509, 7.864466, 14.529853], [5.84266, 5.649718, 13.141436], [5.837524, 8.274492, 12.02171], [4.348457, 6.06053, 10.648236], [7.302213, 8.746553, 9.539549], [5.845432, 6.602652, 8.187866], [5.831304, 9.253574, 7.079357], [7.302485, 7.047771, 5.688829], [7.296991, 0.815053, 15.897874], [7.298077, 3.438912, 17.043359], [5.838205, 1.246915, 18.373029], [5.840954, 3.871444, 19.56435], [0.009587, 1.366092, 0.65939], [0.012459, 3.992589, 1.856735], [7.302928, 1.799468, 3.177961], [7.304487, 4.424112, 4.334782], [5.837639, 3.028735, 14.511744], [7.305532, 0.81814, 13.15214], [7.304402, 3.455295, 12.006897], [5.850558, 1.277681, 10.682697], [0.059133, 3.910931, 9.52889], [7.301974, 1.766269, 8.202166], [7.299743, 4.396819, 7.083576], [0.016545, 2.211349, 5.70422], [0.005914, 5.646161, 15.893733], [0.008202, 8.276521, 17.048299], [7.298156, 6.080763, 18.372354], [7.298906, 8.708055, 19.562712], [1.468007, 6.200766, 0.660342], [1.469092, 8.82787, 1.848478], [0.013818, 6.63263, 3.176818], [0.013123, 9.262581, 4.327122], [7.301539, 7.857902, 14.528537], [0.02076, 5.649872, 13.139848], [0.020962, 8.275238, 12.021557], [7.302365, 6.101909, 10.669542], [1.478469, 8.754274, 9.552275], [0.007312, 6.602422, 8.187576], [0.021313, 9.253725, 7.078804], [1.472111, 7.039178, 5.699391]]}}, {"cell": "Σ11(113) tilt boundary with one Ni", "site": "in place of one Au, 0.1 Å from site 1, with like sites only 2.75 Å apart, 11 neighbours at 2.64–2.99 Å and the next at 3.98", "energy_from_the_grain_eV": 0.082, "k_mesh": [4, 4, 2], "energy_eV": -1256376.3295952948, "stress_GPa": [[2.0182, 0.0166, -0.0682], [0.0166, 1.6393, -0.0499], [-0.0682, -0.0499, 0.7504]], "total_site_moment_bohr_magnetons": 0.0, "start_made_by": "relaxation in the learned potential PET-OMat", "start_angstrom": {"symbols": ["Au", "Au", "Au", "Au", "Au", "Au", "Au", "Au", "Au", "Au", "Au", "Au", "Au", "Au", "Au", "Au", "Au", "Au", "Au", "Au", "Au", "Au", "Au", "Au", "Au", "Au", "Au", "Au", "Au", "Au", "Au", "Au", "Au", "Au", "Au", "Au", "Au", "Au", "Au", "Au", "Au", "Au", "Au", "Au", "Au", "Au", "Ni", "Au", "Au", "Au", "Au", "Au", "Au", "Au", "Au", "Au", "Au", "Au", "Au", "Au", "Au", "Au", "Au", "Au", "Au", "Au", "Au", "Au", "Au", "Au", "Au", "Au", "Au", "Au", "Au", "Au", "Au", "Au", "Au", "Au", "Au", "Au", "Au", "Au", "Au", "Au", "Au", "Au", "Au", "Au", "Au", "Au", "Au", "Au", "Au", "Au"], "cell": [[8.748961, 0.0, 0.0], [0.0, 9.672341, 0.0], [-1.45816, 0.322411, 20.203903]], "positions": [[1.464629, 0.819104, 15.898152], [1.462771, 3.448294, 17.054739], [0.010214, 1.25555, 18.377638], [0.011622, 3.879406, 19.570166], [2.92545, 1.380307, 0.673501], [2.945898, 4.003376, 1.880034], [1.471366, 1.805498, 3.183489], [1.466865, 4.438323, 4.306389], [0.009161, 3.026104, 14.524624], [1.472464, 0.830149, 13.145878], [1.477665, 3.456761, 12.001518], [0.014256, 1.273462, 10.669809], [2.952555, 3.913897, 9.483373], [1.462306, 1.730313, 8.183419], [1.538044, 4.375038, 7.04066], [2.943131, 2.24501, 5.714199], [2.917038, 5.654259, 15.90423], [2.924069, 8.285318, 17.052513], [1.467457, 6.091205, 18.382855], [1.470735, 8.720663, 19.566901], [4.384503, 6.211614, 0.673809], [4.384581, 8.842193, 1.857167], [2.943273, 6.631303, 3.190198], [2.933994, 9.274393, 4.329837], [1.466892, 7.863524, 14.533821], [2.932375, 5.659746, 13.153149], [2.928653, 8.29381, 12.024185], [1.475198, 6.099417, 10.661791], [4.386947, 8.74497, 9.526221], [2.959391, 6.523061, 8.155924], [2.935209, 9.217185, 7.073823], [4.385963, 6.996043, 5.71385], [4.379477, 0.818875, 15.900062], [4.379708, 3.447823, 17.054966], [2.924923, 1.25925, 18.382747], [2.925854, 3.882693, 19.578528], [5.840358, 1.380915, 0.673782], [5.826587, 4.003066, 1.879665], [4.385041, 1.835328, 3.197398], [4.388894, 4.436962, 4.500996], [2.923625, 3.029733, 14.533252], [4.389099, 0.831724, 13.148108], [4.389044, 3.461173, 12.011595], [2.933856, 1.285066, 10.66292], [5.81912, 3.914734, 9.483384], [4.386048, 1.809914, 8.15618], [4.378369, 4.37439, 7.15064], [5.82582, 2.249831, 5.713701], [5.832414, 5.653609, 15.903131], [5.840349, 8.282798, 17.053511], [4.381394, 6.092063, 18.383421], [4.383812, 8.721031, 19.568691], [7.294597, 6.20704, 0.666778], [7.296765, 8.837209, 1.85104], [5.832706, 6.632253, 3.190101], [5.835626, 9.27548, 4.329541], [4.383863, 7.866247, 14.534761], [5.854473, 5.659923, 13.151629], [5.847929, 8.293713, 12.023113], [4.387883, 6.12207, 10.685146], [7.29783, 8.718364, 9.5271], [5.808645, 6.523136, 8.156253], [5.832046, 9.217679, 7.073018], [7.303431, 7.04834, 5.678472], [7.295719, 0.816277, 15.897403], [7.296309, 3.445456, 17.044588], [5.841298, 1.255446, 18.378551], [5.84065, 3.880345, 19.569023], [0.008244, 1.371924, 0.662353], [0.011167, 3.997365, 1.841529], [7.299244, 1.805451, 3.185428], [7.313031, 4.439644, 4.306086], [5.8396, 3.028769, 14.52829], [7.305611, 0.83016, 13.145153], [7.301652, 3.458265, 12.000536], [5.843299, 1.285699, 10.662527], [0.0116, 3.900004, 9.496893], [7.309123, 1.730739, 8.182307], [7.222334, 4.375807, 7.040678], [0.011236, 2.221557, 5.68768], [9.7e-05, 5.652488, 15.900448], [0.007753, 8.283406, 17.050929], [7.300244, 6.087217, 18.382482], [7.302535, 8.714457, 19.5669], [1.475464, 6.207168, 0.667973], [1.473183, 8.837101, 1.850798], [0.01362, 6.653921, 3.159588], [0.010837, 9.273712, 4.325386], [7.300041, 7.862451, 14.532948], [0.019122, 5.654951, 13.147812], [0.014314, 8.284948, 12.021281], [7.303151, 6.101148, 10.660427], [1.475999, 8.717238, 9.527458], [0.010359, 6.538984, 8.161604], [0.009033, 9.204398, 7.071008], [1.466157, 7.047382, 5.678488]]}, "relaxed_by_dft_angstrom": {"symbols": ["Au", "Au", "Au", "Au", "Au", "Au", "Au", "Au", "Au", "Au", "Au", "Au", "Au", "Au", "Au", "Au", "Au", "Au", "Au", "Au", "Au", "Au", "Au", "Au", "Au", "Au", "Au", "Au", "Au", "Au", "Au", "Au", "Au", "Au", "Au", "Au", "Au", "Au", "Au", "Au", "Au", "Au", "Au", "Au", "Au", "Au", "Ni", "Au", "Au", "Au", "Au", "Au", "Au", "Au", "Au", "Au", "Au", "Au", "Au", "Au", "Au", "Au", "Au", "Au", "Au", "Au", "Au", "Au", "Au", "Au", "Au", "Au", "Au", "Au", "Au", "Au", "Au", "Au", "Au", "Au", "Au", "Au", "Au", "Au", "Au", "Au", "Au", "Au", "Au", "Au", "Au", "Au", "Au", "Au", "Au", "Au"], "cell": [[8.748961, 0.0, 0.0], [0.0, 9.672341, 0.0], [-1.45816, 0.322411, 20.203903]], "positions": [[1.465311, 0.819396, 15.899959], [1.463844, 3.447631, 17.052751], [0.008489, 1.254703, 18.380107], [0.009751, 3.879198, 19.571241], [2.926311, 1.38155, 0.670644], [2.94372, 4.006292, 1.876009], [1.474718, 1.805438, 3.185218], [1.464437, 4.438666, 4.309199], [0.01086, 3.029876, 14.525828], [1.473438, 0.830949, 13.146799], [1.477955, 3.460997, 11.998036], [0.011894, 1.280452, 10.673382], [2.955609, 3.925401, 9.475071], [1.461996, 1.728406, 8.182378], [1.543368, 4.370939, 7.043317], [2.947568, 2.245365, 5.712274], [2.921773, 5.655892, 15.906413], [2.924196, 8.286208, 17.055873], [1.464739, 6.091528, 18.38016], [1.467532, 8.720114, 19.57006], [4.383517, 6.21327, 0.665782], [4.385153, 8.843186, 1.856139], [2.943472, 6.630652, 3.184974], [2.937419, 9.272934, 4.330906], [1.467842, 7.868356, 14.535406], [2.928065, 5.658588, 13.157268], [2.926838, 8.294856, 12.02293], [1.472912, 6.109338, 10.665131], [4.385438, 8.744175, 9.525392], [2.965918, 6.514532, 8.157699], [2.938369, 9.210131, 7.074958], [4.385018, 6.985881, 5.711343], [4.380665, 0.818996, 15.89754], [4.381805, 3.445642, 17.053466], [2.924263, 1.258749, 18.381588], [2.924449, 3.88376, 19.573021], [5.840842, 1.381076, 0.671733], [5.82638, 4.006803, 1.877198], [4.386049, 1.834137, 3.191225], [4.389075, 4.437747, 4.496525], [2.925731, 3.031192, 14.530588], [4.388621, 0.83072, 13.144479], [4.388344, 3.461091, 12.006135], [2.932037, 1.290964, 10.657748], [5.816244, 3.925548, 9.476276], [4.385975, 1.812553, 8.149519], [4.383088, 4.360914, 7.132731], [5.826056, 2.241313, 5.710832], [5.837515, 5.654883, 15.907422], [5.840294, 8.284365, 17.055377], [4.381907, 6.090144, 18.38256], [4.382432, 8.719133, 19.569751], [7.295848, 6.206427, 0.667133], [7.295543, 8.83466, 1.85369], [5.82928, 6.629766, 3.185599], [5.837474, 9.27156, 4.330639], [4.384495, 7.867469, 14.534993], [5.852247, 5.659308, 13.158592], [5.847543, 8.295019, 12.022274], [4.386798, 6.125221, 10.694851], [7.29637, 8.723428, 9.524552], [5.802811, 6.515257, 8.157747], [5.83016, 9.210098, 7.07502], [7.303067, 7.040776, 5.68039], [7.296877, 0.819158, 15.901406], [7.297879, 3.446194, 17.051074], [5.838928, 1.254017, 18.38101], [5.838846, 3.878485, 19.572689], [0.009661, 1.369959, 0.666871], [0.010945, 3.995123, 1.845273], [7.298546, 1.80472, 3.183776], [7.312681, 4.436975, 4.309445], [5.843656, 3.030529, 14.528793], [7.304313, 0.830059, 13.148453], [7.298936, 3.460603, 11.999272], [5.842556, 1.290316, 10.658433], [0.011644, 3.908028, 9.500327], [7.308932, 1.728831, 8.18228], [7.223129, 4.370692, 7.043351], [0.012073, 2.216363, 5.688883], [0.004637, 5.655357, 15.901934], [0.007268, 8.284322, 17.055422], [7.298535, 6.088766, 18.383682], [7.299394, 8.714958, 19.571391], [1.472526, 6.206387, 0.666462], [1.474631, 8.835349, 1.853482], [0.011878, 6.651156, 3.162083], [0.013016, 9.270909, 4.324312], [7.301705, 7.868225, 14.534963], [0.01597, 5.656055, 13.151027], [0.013023, 8.289981, 12.01971], [7.300401, 6.108287, 10.666583], [1.475312, 8.724659, 9.524405], [0.009822, 6.537608, 8.166517], [0.009657, 9.198144, 7.06882], [1.468038, 7.041774, 5.680078]]}}, {"cell": "Σ11(113) tilt boundary with one Ni", "site": "in place of one Au, 0.1 Å from site 3, with like sites only 2.92 Å apart, 12 neighbours at 2.85–3.01 Å and the next at 4.20", "energy_from_the_grain_eV": 0.266, "k_mesh": [4, 4, 2], "energy_eV": -1256376.1480218458, "stress_GPa": [[2.0331, 0.0151, -0.0586], [0.0151, 1.4585, -0.0915], [-0.0586, -0.0915, 0.6859]], "total_site_moment_bohr_magnetons": 0.0, "start_made_by": "relaxation in the learned potential PET-OMat", "start_angstrom": {"symbols": ["Au", "Au", "Au", "Au", "Au", "Au", "Au", "Au", "Au", "Au", "Au", "Au", "Au", "Au", "Au", "Au", "Au", "Au", "Au", "Au", "Au", "Au", "Au", "Au", "Au", "Au", "Au", "Au", "Au", "Au", "Au", "Ni", "Au", "Au", "Au", "Au", "Au", "Au", "Au", "Au", "Au", "Au", "Au", "Au", "Au", "Au", "Au", "Au", "Au", "Au", "Au", "Au", "Au", "Au", "Au", "Au", "Au", "Au", "Au", "Au", "Au", "Au", "Au", "Au", "Au", "Au", "Au", "Au", "Au", "Au", "Au", "Au", "Au", "Au", "Au", "Au", "Au", "Au", "Au", "Au", "Au", "Au", "Au", "Au", "Au", "Au", "Au", "Au", "Au", "Au", "Au", "Au", "Au", "Au", "Au", "Au"], "cell": [[8.748961, 0.0, 0.0], [0.0, 9.672341, 0.0], [-1.45816, 0.322411, 20.203903]], "positions": [[1.461547, 0.82118, 15.907829], [1.463256, 3.448876, 17.057827], [0.007201, 1.246238, 18.385207], [0.010577, 3.870502, 19.571858], [2.92242, 1.358865, 0.667976], [2.932007, 3.985891, 1.856647], [1.475374, 1.768407, 3.178239], [1.475419, 4.40111, 4.31938], [0.00816, 3.037792, 14.540501], [1.472573, 0.842679, 13.157761], [1.473691, 3.477345, 12.026596], [0.015711, 1.29331, 10.676174], [2.929459, 3.931825, 9.524719], [1.477819, 1.737474, 8.179475], [1.459832, 4.379999, 7.061126], [2.931999, 2.200372, 5.680224], [2.916297, 5.658857, 15.902615], [2.922204, 8.28187, 17.055972], [1.467155, 6.084373, 18.387414], [1.466489, 8.702166, 19.569189], [4.385536, 6.195163, 0.683703], [4.383425, 8.820534, 1.839494], [2.960182, 6.626228, 3.236131], [2.954377, 9.225674, 4.327717], [1.465759, 7.873596, 14.53581], [2.934819, 5.682811, 13.14914], [2.928896, 8.31368, 12.024337], [1.476272, 6.137229, 10.657861], [4.387689, 8.768949, 9.537725], [2.955297, 6.596787, 8.119225], [2.959422, 9.203222, 7.045418], [4.38384, 7.112173, 5.682576], [4.377778, 0.820912, 15.908129], [4.379541, 3.448942, 17.055303], [2.924188, 1.24946, 18.38493], [2.92756, 3.872016, 19.571366], [5.842242, 1.359396, 0.66774], [5.843691, 3.985491, 1.856761], [4.385613, 1.797746, 3.178373], [4.393024, 4.458226, 4.340508], [2.924111, 3.041083, 14.538597], [4.390129, 0.847272, 13.157908], [4.389889, 3.480542, 12.02513], [2.929818, 1.303254, 10.677988], [5.842264, 3.933015, 9.525374], [4.387855, 1.765922, 8.180222], [4.378406, 4.428368, 7.04065], [5.839268, 2.200733, 5.679887], [5.832562, 5.657717, 15.901885], [5.838753, 8.279519, 17.058356], [4.383343, 6.084414, 18.38639], [4.385938, 8.702105, 19.570408], [7.297691, 6.192082, 0.685678], [7.29522, 8.804974, 1.859096], [5.816993, 6.625824, 3.23445], [5.809449, 9.223893, 4.328977], [4.382335, 7.876541, 14.536998], [5.851201, 5.682217, 13.148251], [5.84799, 8.313598, 12.024305], [4.387201, 6.141978, 10.659766], [7.299526, 8.75336, 9.518942], [5.810262, 6.59726, 8.120934], [5.815097, 9.205135, 7.046568], [7.229278, 7.028326, 5.679243], [7.293701, 0.818822, 15.908017], [7.295356, 3.446922, 17.055396], [5.841519, 1.246416, 18.384745], [5.843788, 3.870774, 19.570728], [0.007381, 1.351018, 0.669613], [0.013684, 3.974532, 1.851869], [7.295265, 1.767293, 3.178458], [7.311336, 4.400759, 4.318316], [5.840502, 3.040133, 14.537467], [7.307135, 0.842183, 13.157755], [7.306728, 3.47798, 12.02657], [5.850125, 1.30391, 10.677615], [0.011443, 3.920006, 9.530895], [7.297841, 1.737835, 8.179134], [7.296604, 4.380204, 7.060734], [0.011868, 2.172551, 5.681299], [0.00025, 5.656325, 15.903587], [0.005861, 8.279472, 17.055726], [7.299507, 6.08193, 18.388083], [7.301733, 8.697906, 19.575358], [1.473918, 6.19235, 0.686948], [1.471367, 8.805359, 1.858753], [0.014555, 6.612958, 3.199467], [0.008531, 9.22909, 4.319662], [7.29874, 7.871951, 14.537298], [0.018444, 5.679858, 13.148613], [0.013701, 8.308522, 12.019438], [7.300235, 6.138157, 10.657156], [1.476532, 8.752461, 9.518415], [0.008132, 6.584328, 8.157871], [0.012099, 9.208255, 7.05572], [1.535484, 7.028846, 5.680345]]}, "relaxed_by_dft_angstrom": {"symbols": ["Au", "Au", "Au", "Au", "Au", "Au", "Au", "Au", "Au", "Au", "Au", "Au", "Au", "Au", "Au", "Au", "Au", "Au", "Au", "Au", "Au", "Au", "Au", "Au", "Au", "Au", "Au", "Au", "Au", "Au", "Au", "Ni", "Au", "Au", "Au", "Au", "Au", "Au", "Au", "Au", "Au", "Au", "Au", "Au", "Au", "Au", "Au", "Au", "Au", "Au", "Au", "Au", "Au", "Au", "Au", "Au", "Au", "Au", "Au", "Au", "Au", "Au", "Au", "Au", "Au", "Au", "Au", "Au", "Au", "Au", "Au", "Au", "Au", "Au", "Au", "Au", "Au", "Au", "Au", "Au", "Au", "Au", "Au", "Au", "Au", "Au", "Au", "Au", "Au", "Au", "Au", "Au", "Au", "Au", "Au", "Au"], "cell": [[8.748961, 0.0, 0.0], [0.0, 9.672341, 0.0], [-1.45816, 0.322411, 20.203903]], "positions": [[1.461547, 0.82118, 15.907829], [1.463256, 3.448876, 17.057827], [0.007201, 1.246238, 18.385207], [0.010577, 3.870502, 19.571858], [2.92242, 1.358865, 0.667976], [2.932007, 3.985891, 1.856647], [1.475374, 1.768407, 3.178239], [1.475419, 4.40111, 4.31938], [0.00816, 3.037792, 14.540501], [1.472573, 0.842679, 13.157761], [1.473691, 3.477345, 12.026596], [0.015711, 1.29331, 10.676174], [2.929459, 3.931825, 9.524719], [1.477819, 1.737474, 8.179475], [1.459832, 4.379999, 7.061126], [2.931999, 2.200372, 5.680224], [2.916297, 5.658857, 15.902615], [2.922204, 8.28187, 17.055972], [1.467155, 6.084373, 18.387414], [1.466489, 8.702166, 19.569189], [4.385536, 6.195163, 0.683703], [4.383425, 8.820534, 1.839494], [2.960182, 6.626228, 3.236131], [2.954377, 9.225674, 4.327717], [1.465759, 7.873596, 14.53581], [2.934819, 5.682811, 13.14914], [2.928896, 8.31368, 12.024337], [1.476272, 6.137229, 10.657861], [4.387689, 8.768949, 9.537725], [2.955297, 6.596787, 8.119225], [2.959422, 9.203222, 7.045418], [4.38384, 7.112173, 5.682576], [4.377778, 0.820912, 15.908129], [4.379541, 3.448942, 17.055303], [2.924188, 1.24946, 18.38493], [2.92756, 3.872016, 19.571366], [5.842242, 1.359396, 0.66774], [5.843691, 3.985491, 1.856761], [4.385613, 1.797746, 3.178373], [4.393024, 4.458226, 4.340508], [2.924111, 3.041083, 14.538597], [4.390129, 0.847272, 13.157908], [4.389889, 3.480542, 12.02513], [2.929818, 1.303254, 10.677988], [5.842264, 3.933015, 9.525374], [4.387855, 1.765922, 8.180222], [4.378406, 4.428368, 7.04065], [5.839268, 2.200733, 5.679887], [5.832562, 5.657717, 15.901885], [5.838753, 8.279519, 17.058356], [4.383343, 6.084414, 18.38639], [4.385938, 8.702105, 19.570408], [7.297691, 6.192082, 0.685678], [7.29522, 8.804974, 1.859096], [5.816993, 6.625824, 3.23445], [5.809449, 9.223893, 4.328977], [4.382335, 7.876541, 14.536998], [5.851201, 5.682217, 13.148251], [5.84799, 8.313598, 12.024305], [4.387201, 6.141978, 10.659766], [7.299526, 8.75336, 9.518942], [5.810262, 6.59726, 8.120934], [5.815097, 9.205135, 7.046568], [7.229278, 7.028326, 5.679243], [7.293701, 0.818822, 15.908017], [7.295356, 3.446922, 17.055396], [5.841519, 1.246416, 18.384745], [5.843788, 3.870774, 19.570728], [0.007381, 1.351018, 0.669613], [0.013684, 3.974532, 1.851869], [7.295265, 1.767293, 3.178458], [7.311336, 4.400759, 4.318316], [5.840502, 3.040133, 14.537467], [7.307135, 0.842183, 13.157755], [7.306728, 3.47798, 12.02657], [5.850125, 1.30391, 10.677615], [0.011443, 3.920006, 9.530895], [7.297841, 1.737835, 8.179134], [7.296604, 4.380204, 7.060734], [0.011868, 2.172551, 5.681299], [0.00025, 5.656325, 15.903587], [0.005861, 8.279472, 17.055726], [7.299507, 6.08193, 18.388083], [7.301733, 8.697906, 19.575358], [1.473918, 6.19235, 0.686948], [1.471367, 8.805359, 1.858753], [0.014555, 6.612958, 3.199467], [0.008531, 9.22909, 4.319662], [7.29874, 7.871951, 14.537298], [0.018444, 5.679858, 13.148613], [0.013701, 8.308522, 12.019438], [7.300235, 6.138157, 10.657156], [1.476532, 8.752461, 9.518415], [0.008132, 6.584328, 8.157871], [0.012099, 9.208255, 7.05572], [1.535484, 7.028846, 5.680345]]}}, {"cell": "clean Σ5(100) twist boundary", "k_mesh": [4, 4, 2], "energy_eV": -1316346.947718376, "stress_GPa": [[1.8846, -0.038, -0.0541], [-0.038, 1.7833, 0.018], [-0.0541, 0.018, 0.1908]], "total_site_moment_bohr_magnetons": 0.0, "start_made_by": "relaxation in the learned potential PET-OMat", "start_angstrom": {"symbols": ["Au", "Au", "Au", "Au", "Au", "Au", "Au", "Au", "Au", "Au", "Au", "Au", "Au", "Au", "Au", "Au", "Au", "Au", "Au", "Au", "Au", "Au", "Au", "Au", "Au", "Au", "Au", "Au", "Au", "Au", "Au", "Au", "Au", "Au", "Au", "Au", "Au", "Au", "Au", "Au", "Au", "Au", "Au", "Au", "Au", "Au", "Au", "Au", "Au", "Au", "Au", "Au", "Au", "Au", "Au", "Au", "Au", "Au", "Au", "Au", "Au", "Au", "Au", "Au", "Au", "Au", "Au", "Au", "Au", "Au", "Au", "Au", "Au", "Au", "Au", "Au", "Au", "Au", "Au", "Au", "Au", "Au", "Au", "Au", "Au", "Au", "Au", "Au", "Au", "Au", "Au", "Au", "Au", "Au", "Au", "Au", "Au", "Au", "Au", "Au"], "cell": [[8.748961, -2.91632, 0.0], [2.91632, 8.748961, 0.0], [1.749792, -0.583264, 21.268301]], "positions": [[10.52832, 2.248546, 17.20622], [4.685574, 2.324675, 16.860195], [4.673985, 5.31329, 17.206249], [7.675675, 2.337467, 17.205697], [10.43812, -0.601266, 17.205359], [11.928068, 3.802462, 19.191777], [6.127068, 3.735578, 19.197805], [9.05504, 0.870618, 19.289798], [3.24663, 0.924336, 19.188972], [3.276237, 3.7679, 19.193999], [0.018773, 0.001207, 0.010574], [10.527249, -0.582976, 21.277035], [10.520151, 2.338549, 21.267928], [2.93247, 2.913242, 0.02152], [2.925372, 5.834768, 0.012413], [1.524553, 1.449329, 2.097671], [10.176384, 1.483891, 2.09545], [10.205991, 4.327455, 2.100476], [4.397581, 4.381173, 1.99965], [7.325553, 1.516214, 2.091643], [2.9243, 3.003246, 4.083229], [3.014501, 5.853057, 4.08409], [5.776946, 2.914324, 4.083752], [8.778636, -0.061499, 4.0832], [8.767047, 2.927117, 4.429254], [2.695462, 1.97962, 14.71824], [10.855504, 3.252784, 14.71735], [4.333188, 4.31359, 14.71738], [6.668658, 2.67314, 14.717902], [9.053063, 0.868845, 15.063404], [4.685056, 2.32728, 12.633801], [4.145741, 6.396571, 12.731822], [9.364015, -1.114792, 12.734627], [8.74641, 2.862464, 12.725794], [11.046468, 1.177823, 12.729601], [9.642631, -3.206745, 10.644724], [9.058894, 0.871101, 10.633778], [2.635133, 2.047729, 10.646564], [10.817488, 3.204062, 10.642885], [4.393726, 4.380691, 10.655671], [8.767564, 2.924512, 8.655648], [2.406153, 4.073968, 8.559848], [4.706211, 2.389328, 8.563655], [4.088606, 6.366584, 8.554822], [9.30688, -1.14478, 8.557627], [10.757159, 3.272172, 6.571209], [4.399557, 4.382946, 6.226045], [6.783963, 2.578652, 6.571547], [9.119432, 0.938202, 6.572069], [2.597117, 1.999008, 6.572098], [4.695679, -0.667775, 17.20622], [10.518215, 5.240995, 16.860195], [7.590305, -0.519351, 17.206249], [1.843034, -0.578853, 17.205697], [7.521799, 5.231375, 17.205359], [6.095427, 0.886142, 19.191777], [9.043388, -2.097063, 19.197805], [6.138719, 6.703259, 19.289798], [9.079271, 3.840657, 19.188972], [9.108878, 6.684221, 19.193999], [5.851414, 2.917528, 0.010574], [7.610928, 5.249665, 21.277035], [4.68751, -0.577771, 21.267928], [8.765111, 5.829563, 0.02152], [5.841692, 0.002127, 0.012413], [7.357194, 4.36565, 2.097671], [4.343743, -1.432429, 2.09545], [4.37335, 1.411135, 2.100476], [7.313901, -1.451468, 1.99965], [4.409232, 7.348855, 2.091643], [8.756941, 5.919566, 4.083229], [5.930821, 0.020416, 4.08409], [11.609587, 5.830644, 4.083752], [5.862316, 5.771142, 4.0832], [2.934406, 0.010796, 4.429254], [8.528103, 4.89594, 14.71824], [5.022863, 0.336463, 14.71735], [7.249509, -1.519051, 14.71738], [9.584978, -3.159501, 14.717902], [6.136743, 6.701486, 15.063404], [10.517697, 5.2436, 12.633801], [7.062061, 0.56393, 12.731822], [6.447695, 4.717849, 12.734627], [2.913769, -0.053857, 12.725794], [5.213827, -1.738497, 12.729601], [6.72631, 2.625896, 10.644724], [6.142574, 6.703742, 10.633778], [8.467774, 4.96405, 10.646564], [4.984847, 0.287742, 10.642885], [7.310047, -1.45195, 10.655671], [2.934923, 0.008191, 8.655648], [5.322473, -1.758673, 8.559848], [10.538852, 5.305648, 8.563655], [7.004926, 0.533943, 8.554822], [6.39056, 4.687861, 8.557627], [4.924518, 0.355851, 6.571209], [7.315878, -1.449695, 6.226045], [3.867642, 8.411293, 6.571547], [6.203112, 6.770843, 6.572069], [8.429758, 4.915328, 6.572098]]}, "relaxed_by_dft_angstrom": {"symbols": ["Au", "Au", "Au", "Au", "Au", "Au", "Au", "Au", "Au", "Au", "Au", "Au", "Au", "Au", "Au", "Au", "Au", "Au", "Au", "Au", "Au", "Au", "Au", "Au", "Au", "Au", "Au", "Au", "Au", "Au", "Au", "Au", "Au", "Au", "Au", "Au", "Au", "Au", "Au", "Au", "Au", "Au", "Au", "Au", "Au", "Au", "Au", "Au", "Au", "Au", "Au", "Au", "Au", "Au", "Au", "Au", "Au", "Au", "Au", "Au", "Au", "Au", "Au", "Au", "Au", "Au", "Au", "Au", "Au", "Au", "Au", "Au", "Au", "Au", "Au", "Au", "Au", "Au", "Au", "Au", "Au", "Au", "Au", "Au", "Au", "Au", "Au", "Au", "Au", "Au", "Au", "Au", "Au", "Au", "Au", "Au", "Au", "Au", "Au", "Au"], "cell": [[8.748961, -2.91632, 0.0], [2.91632, 8.748961, 0.0], [1.749792, -0.583264, 21.268301]], "positions": [[10.526207, 2.264002, 17.208182], [4.684093, 2.327112, 16.847706], [4.674184, 5.304876, 17.207951], [7.659124, 2.337966, 17.210229], [10.451172, -0.59909, 17.207412], [11.932421, 3.810074, 19.191038], [6.125629, 3.748337, 19.205041], [9.05925, 0.8701, 19.289341], [3.245659, 0.915497, 19.188831], [3.271506, 3.769402, 19.191925], [0.018774, 0.001207, 0.010574], [10.532606, -0.584734, 21.27878], [10.524332, 2.340078, 21.271041], [2.928289, 2.911713, 0.018408], [2.920015, 5.836526, 0.010669], [1.5202, 1.441717, 2.098411], [10.181115, 1.48239, 2.097524], [10.206961, 4.336295, 2.100617], [4.393371, 4.381691, 2.000107], [7.326992, 1.503454, 2.084407], [2.926414, 2.98779, 4.081267], [3.001449, 5.850881, 4.082037], [5.793497, 2.913825, 4.07922], [8.778437, -0.053084, 4.081498], [8.768527, 2.92468, 4.441743], [2.686326, 1.989192, 14.716188], [10.850295, 3.246172, 14.715649], [4.344153, 4.324686, 14.715418], [6.682198, 2.663608, 14.71337], [9.05571, 0.869907, 15.075893], [4.681378, 2.329391, 12.634258], [4.146825, 6.405272, 12.732562], [9.359488, -1.122446, 12.734768], [8.755216, 2.871808, 12.718558], [11.051153, 1.176186, 12.731675], [9.642631, -3.206745, 10.644724], [9.061322, 0.867369, 10.63689], [2.629792, 2.049537, 10.64482], [10.822828, 3.202255, 10.644629], [4.391299, 4.384423, 10.652558], [8.771243, 2.922401, 8.655191], [2.401467, 4.075605, 8.557774], [4.697404, 2.379983, 8.570891], [4.093133, 6.374237, 8.554681], [9.305796, -1.153481, 8.556887], [10.766295, 3.262599, 6.573261], [4.396911, 4.381885, 6.213555], [6.770423, 2.588183, 6.576078], [9.108468, 0.927105, 6.574031], [2.602325, 2.005619, 6.5738], [4.693566, -0.652319, 17.208182], [10.516734, 5.243432, 16.847706], [7.590505, -0.527765, 17.207951], [1.826484, -0.578354, 17.210229], [7.534852, 5.233551, 17.207412], [6.09978, 0.893754, 19.191038], [9.041949, -2.084303, 19.205041], [6.142929, 6.702741, 19.289341], [9.0783, 3.831817, 19.188831], [9.104147, 6.685722, 19.191925], [5.851414, 2.917528, 0.010574], [7.616285, 5.247906, 21.27878], [4.691691, -0.576242, 21.271041], [8.760929, 5.828033, 0.018408], [5.836336, 0.003885, 0.010669], [7.352841, 4.358038, 2.098411], [4.348474, -1.433931, 2.097524], [4.374321, 1.419974, 2.100617], [7.309692, -1.450949, 2.000107], [4.410671, 7.336095, 2.084407], [8.759055, 5.90411, 4.081267], [5.917769, 0.018241, 4.082037], [11.626137, 5.830146, 4.07922], [5.862116, 5.779556, 4.081498], [2.935887, 0.008359, 4.441743], [8.518966, 4.905513, 14.716188], [5.017655, 0.329852, 14.715649], [7.260473, -1.507954, 14.715418], [9.598518, -3.169032, 14.71337], [6.139389, 6.702547, 15.075893], [10.514018, 5.245711, 12.634258], [7.063145, 0.572632, 12.732562], [6.443167, 4.710195, 12.734768], [2.922576, -0.044512, 12.718558], [5.218513, -1.740134, 12.731675], [6.72631, 2.625896, 10.644724], [6.145001, 6.700009, 10.63689], [8.462433, 4.965857, 10.64482], [4.990188, 0.285934, 10.644629], [7.307619, -1.448218, 10.652558], [2.938603, 0.00608, 8.655191], [5.317788, -1.757035, 8.557774], [10.530045, 5.296304, 8.570891], [7.009453, 0.541597, 8.554681], [6.389475, 4.67916, 8.556887], [4.933654, 0.346279, 6.573261], [7.313232, -1.450756, 6.213555], [3.854103, 8.420824, 6.576078], [6.192147, 6.759746, 6.574031], [8.434966, 4.92194, 6.5738]]}}, {"cell": "Σ5(100) twist boundary with one Ni", "site": "in place of one Au, 0.0 Å from site 5, 12 neighbours at 2.79–2.89 Å and the next at 4.07", "energy_from_the_grain_eV": 0.011, "k_mesh": [4, 4, 2], "energy_eV": -1309028.243818694, "stress_GPa": [[2.4306, -0.0465, -0.0341], [-0.0465, 2.3185, 0.0172], [-0.0341, 0.0172, 0.7635]], "total_site_moment_bohr_magnetons": 0.0, "start_made_by": "relaxation in the learned potential PET-OMat", "start_angstrom": {"symbols": ["Au", "Au", "Au", "Au", "Au", "Au", "Au", "Au", "Au", "Au", "Au", "Au", "Au", "Au", "Au", "Au", "Au", "Au", "Au", "Au", "Au", "Au", "Au", "Au", "Au", "Au", "Au", "Au", "Au", "Au", "Au", "Au", "Au", "Au", "Au", "Au", "Au", "Au", "Au", "Au", "Au", "Au", "Au", "Au", "Au", "Au", "Au", "Au", "Au", "Au", "Au", "Au", "Au", "Au", "Au", "Au", "Au", "Au", "Au", "Au", "Au", "Au", "Au", "Au", "Au", "Au", "Au", "Au", "Au", "Au", "Au", "Au", "Au", "Au", "Au", "Au", "Au", "Au", "Au", "Au", "Ni", "Au", "Au", "Au", "Au", "Au", "Au", "Au", "Au", "Au", "Au", "Au", "Au", "Au", "Au", "Au", "Au", "Au", "Au", "Au"], "cell": [[8.748961, -2.91632, 0.0], [2.91632, 8.748961, 0.0], [1.749792, -0.583264, 21.268301]], "positions": [[10.554795, 2.273573, 17.17039], [4.683467, 2.331612, 16.837567], [4.698808, 5.312506, 17.20039], [7.669987, 2.316877, 17.200096], [10.447807, -0.580013, 17.199551], [11.943915, 3.814297, 19.176797], [6.140275, 3.742127, 19.195772], [9.065787, 0.872334, 19.277515], [3.2441, 0.919287, 19.178595], [3.281536, 3.776971, 19.18213], [0.023032, 0.005631, 0.005621], [10.536172, -0.579561, 21.273825], [10.533658, 2.342355, 21.268839], [2.935873, 2.911173, 0.014023], [2.931169, 5.836444, 0.006339], [1.523647, 1.446928, 2.099474], [10.188351, 1.483429, 2.101947], [10.215716, 4.338391, 2.101513], [4.400731, 4.380058, 2.007096], [7.330339, 1.501754, 2.089451], [2.930296, 2.982761, 4.09497], [3.003213, 5.8524, 4.091241], [5.800481, 2.912687, 4.093633], [8.780956, -0.045098, 4.094656], [8.765745, 2.923656, 4.462111], [2.680124, 1.943043, 14.715571], [10.788518, 3.288311, 14.658989], [4.282038, 4.339891, 14.717038], [6.684429, 2.731306, 14.71837], [9.055796, 0.875412, 15.061063], [4.680844, 2.339226, 12.650825], [4.072689, 6.433541, 12.71814], [9.340795, -1.185605, 12.717016], [8.765865, 2.952218, 12.703467], [11.005588, 1.141707, 12.749292], [9.59823, -3.217373, 10.708829], [9.055643, 0.87578, 10.650154], [2.626844, 2.035058, 10.669911], [10.79894, 3.256892, 10.711699], [4.36079, 4.395557, 10.675362], [8.77286, 2.942051, 8.683783], [2.386007, 4.084069, 8.590913], [4.689914, 2.386027, 8.599054], [4.076644, 6.381859, 8.587854], [9.307588, -1.159489, 8.590086], [10.76245, 3.250816, 6.587446], [4.388595, 4.381831, 6.230885], [6.75989, 2.599661, 6.606431], [9.091808, 0.922729, 6.601777], [2.60064, 2.007788, 6.597438], [4.680444, -0.66062, 17.197597], [10.51588, 5.247314, 16.840504], [7.575185, -0.53776, 17.176535], [1.820219, -0.556527, 17.176309], [7.547129, 5.209945, 17.174005], [6.1004, 0.883801, 19.181683], [9.04217, -2.079484, 19.190573], [6.148898, 6.703835, 19.277566], [9.090572, 3.824117, 19.172064], [9.103327, 6.67772, 19.176226], [5.859622, 2.913914, 0.007588], [7.624272, 5.244062, 21.274325], [4.694734, -0.578375, 21.269048], [8.766679, 5.827407, 0.012324], [5.838438, 0.000897, 0.004672], [7.3589, 4.357028, 2.104306], [4.352687, -1.436733, 2.102836], [4.379677, 1.418952, 2.105809], [7.312468, -1.447259, 2.004488], [4.416636, 7.335463, 2.088445], [8.767629, 5.898519, 4.089904], [5.915321, 0.016596, 4.098026], [11.636472, 5.836596, 4.084573], [5.867699, 5.779804, 4.098817], [2.940921, 0.006718, 4.460819], [8.543299, 4.976826, 14.657014], [5.071944, 0.336527, 14.718514], [7.314677, -1.524636, 14.658139], [9.565619, -3.214068, 14.65959], [6.136561, 6.711377, 15.062905], [10.510244, 5.257691, 12.637224], [7.100261, 0.628997, 12.746958], [6.393634, 4.761043, 12.753265], [2.96736, -0.076398, 12.736252], [5.28813, -1.743718, 12.713883], [6.72331, 2.662694, 10.665484], [6.143093, 6.705534, 10.653733], [8.510043, 4.990204, 10.710166], [5.010719, 0.292841, 10.663438], [7.32371, -1.4858, 10.711181], [2.927185, 0.003208, 8.685796], [5.320486, -1.755886, 8.59075], [10.529874, 5.302979, 8.569572], [7.012318, 0.541051, 8.589102], [6.39095, 4.690784, 8.592902], [4.937106, 0.345432, 6.600374], [7.312633, -1.450512, 6.22743], [3.853337, 8.418973, 6.589258], [6.185153, 6.75799, 6.600964], [8.428899, 4.927822, 6.590485]]}, "relaxed_by_dft_angstrom": {"symbols": ["Au", "Au", "Au", "Au", "Au", "Au", "Au", "Au", "Au", "Au", "Au", "Au", "Au", "Au", "Au", "Au", "Au", "Au", "Au", "Au", "Au", "Au", "Au", "Au", "Au", "Au", "Au", "Au", "Au", "Au", "Au", "Au", "Au", "Au", "Au", "Au", "Au", "Au", "Au", "Au", "Au", "Au", "Au", "Au", "Au", "Au", "Au", "Au", "Au", "Au", "Au", "Au", "Au", "Au", "Au", "Au", "Au", "Au", "Au", "Au", "Au", "Au", "Au", "Au", "Au", "Au", "Au", "Au", "Au", "Au", "Au", "Au", "Au", "Au", "Au", "Au", "Au", "Au", "Au", "Au", "Ni", "Au", "Au", "Au", "Au", "Au", "Au", "Au", "Au", "Au", "Au", "Au", "Au", "Au", "Au", "Au", "Au", "Au", "Au", "Au"], "cell": [[8.748961, -2.91632, 0.0], [2.91632, 8.748961, 0.0], [1.749792, -0.583264, 21.268301]], "positions": [[10.554795, 2.273573, 17.17039], [4.683467, 2.331612, 16.837567], [4.698808, 5.312506, 17.20039], [7.669987, 2.316877, 17.200096], [10.447807, -0.580013, 17.199551], [11.943915, 3.814297, 19.176797], [6.140275, 3.742127, 19.195772], [9.065787, 0.872334, 19.277515], [3.2441, 0.919287, 19.178595], [3.281536, 3.776971, 19.18213], [0.023032, 0.005631, 0.005621], [10.536172, -0.579561, 21.273825], [10.533658, 2.342355, 21.268839], [2.935873, 2.911173, 0.014023], [2.931169, 5.836444, 0.006339], [1.523647, 1.446928, 2.099474], [10.188351, 1.483429, 2.101947], [10.215716, 4.338391, 2.101513], [4.400731, 4.380058, 2.007096], [7.330339, 1.501754, 2.089451], [2.930296, 2.982761, 4.09497], [3.003213, 5.8524, 4.091241], [5.800481, 2.912687, 4.093633], [8.780956, -0.045098, 4.094656], [8.765745, 2.923656, 4.462111], [2.680124, 1.943043, 14.715571], [10.788518, 3.288311, 14.658989], [4.282038, 4.339891, 14.717038], [6.684429, 2.731306, 14.71837], [9.055796, 0.875412, 15.061063], [4.680844, 2.339226, 12.650825], [4.072689, 6.433541, 12.71814], [9.340795, -1.185605, 12.717016], [8.765865, 2.952218, 12.703467], [11.005588, 1.141707, 12.749292], [9.59823, -3.217373, 10.708829], [9.055643, 0.87578, 10.650154], [2.626844, 2.035058, 10.669911], [10.79894, 3.256892, 10.711699], [4.36079, 4.395557, 10.675362], [8.77286, 2.942051, 8.683783], [2.386007, 4.084069, 8.590913], [4.689914, 2.386027, 8.599054], [4.076644, 6.381859, 8.587854], [9.307588, -1.159489, 8.590086], [10.76245, 3.250816, 6.587446], [4.388595, 4.381831, 6.230885], [6.75989, 2.599661, 6.606431], [9.091808, 0.922729, 6.601777], [2.60064, 2.007788, 6.597438], [4.680444, -0.66062, 17.197597], [10.51588, 5.247314, 16.840504], [7.575185, -0.53776, 17.176535], [1.820219, -0.556527, 17.176309], [7.547129, 5.209945, 17.174005], [6.1004, 0.883801, 19.181683], [9.04217, -2.079484, 19.190573], [6.148898, 6.703835, 19.277566], [9.090572, 3.824117, 19.172064], [9.103327, 6.67772, 19.176226], [5.859622, 2.913914, 0.007588], [7.624272, 5.244062, 21.274325], [4.694734, -0.578375, 21.269048], [8.766679, 5.827407, 0.012324], [5.838438, 0.000897, 0.004672], [7.3589, 4.357028, 2.104306], [4.352687, -1.436733, 2.102836], [4.379677, 1.418952, 2.105809], [7.312468, -1.447259, 2.004488], [4.416636, 7.335463, 2.088445], [8.767629, 5.898519, 4.089904], [5.915321, 0.016596, 4.098026], [11.636472, 5.836596, 4.084573], [5.867699, 5.779804, 4.098817], [2.940921, 0.006718, 4.460819], [8.543299, 4.976826, 14.657014], [5.071944, 0.336527, 14.718514], [7.314677, -1.524636, 14.658139], [9.565619, -3.214068, 14.65959], [6.136561, 6.711377, 15.062905], [10.510244, 5.257691, 12.637224], [7.100261, 0.628997, 12.746958], [6.393634, 4.761043, 12.753265], [2.96736, -0.076398, 12.736252], [5.28813, -1.743718, 12.713883], [6.72331, 2.662694, 10.665484], [6.143093, 6.705534, 10.653733], [8.510043, 4.990204, 10.710166], [5.010719, 0.292841, 10.663438], [7.32371, -1.4858, 10.711181], [2.927185, 0.003208, 8.685796], [5.320486, -1.755886, 8.59075], [10.529874, 5.302979, 8.569572], [7.012318, 0.541051, 8.589102], [6.39095, 4.690784, 8.592902], [4.937106, 0.345432, 6.600374], [7.312633, -1.450512, 6.22743], [3.853337, 8.418973, 6.589258], [6.185153, 6.75799, 6.600964], [8.428899, 4.927822, 6.590485]]}}, {"cell": "Σ5(100) twist boundary with one Ni", "site": "in place of one Au, 0.1 Å from site 4, with like sites only 2.85 Å apart, 12 neighbours at 2.78–3.15 Å and the next at 4.13", "energy_from_the_grain_eV": 0.019, "k_mesh": [4, 4, 2], "energy_eV": -1309028.2376349298, "stress_GPa": [[2.3747, -0.0628, -0.0387], [-0.0628, 2.3337, 0.022], [-0.0387, 0.022, 0.7151]], "total_site_moment_bohr_magnetons": 0.0, "start_made_by": "relaxation in the learned potential PET-OMat", "start_angstrom": {"symbols": ["Au", "Au", "Au", "Au", "Au", "Au", "Au", "Au", "Au", "Au", "Au", "Au", "Au", "Au", "Au", "Au", "Au", "Au", "Au", "Au", "Au", "Au", "Au", "Au", "Au", "Au", "Au", "Au", "Au", "Au", "Au", "Ni", "Au", "Au", "Au", "Au", "Au", "Au", "Au", "Au", "Au", "Au", "Au", "Au", "Au", "Au", "Au", "Au", "Au", "Au", "Au", "Au", "Au", "Au", "Au", "Au", "Au", "Au", "Au", "Au", "Au", "Au", "Au", "Au", "Au", "Au", "Au", "Au", "Au", "Au", "Au", "Au", "Au", "Au", "Au", "Au", "Au", "Au", "Au", "Au", "Au", "Au", "Au", "Au", "Au", "Au", "Au", "Au", "Au", "Au", "Au", "Au", "Au", "Au", "Au", "Au", "Au", "Au", "Au", "Au"], "cell": [[8.748961, -2.91632, 0.0], [2.91632, 8.748961, 0.0], [1.749792, -0.583264, 21.268301]], "positions": [[10.52553, 2.279054, 17.174726], [4.678802, 2.346318, 16.821485], [4.673081, 5.301978, 17.191862], [7.659602, 2.340433, 17.187725], [10.451319, -0.589549, 17.185956], [11.931147, 3.812898, 19.177979], [6.126042, 3.749407, 19.191704], [9.062187, 0.880987, 19.275637], [3.243587, 0.925363, 19.18128], [3.268182, 3.778581, 19.176679], [0.017841, 0.007998, 0.008203], [10.531296, -0.574761, 21.27561], [10.523836, 2.346993, 21.26962], [2.928829, 2.918341, 0.012293], [2.918666, 5.840388, 0.006928], [1.519041, 1.452638, 2.101641], [10.180995, 1.488124, 2.10189], [10.204957, 4.344358, 2.103543], [4.391955, 4.38601, 2.005179], [7.325031, 1.510052, 2.092191], [2.926521, 2.99021, 4.094551], [2.993698, 5.85756, 4.089418], [5.795868, 2.921845, 4.095638], [8.777638, -0.041556, 4.095921], [8.759441, 2.929541, 4.462213], [2.711551, 1.985877, 14.700096], [10.884654, 3.23898, 14.657593], [4.338912, 4.405429, 14.652783], [6.662598, 2.706157, 14.700158], [9.064872, 0.875085, 15.057765], [4.680624, 2.309937, 12.641985], [4.085749, 6.406086, 12.67547], [9.392482, -1.120465, 12.749428], [8.732199, 2.8878, 12.719682], [11.07389, 1.203593, 12.715069], [9.660149, -3.24643, 10.694307], [9.064762, 0.871822, 10.651783], [2.636851, 2.031284, 10.673852], [10.853784, 3.207715, 10.678389], [4.383035, 4.425076, 10.719175], [8.77616, 2.931011, 8.686404], [2.401237, 4.075284, 8.587389], [4.694513, 2.383603, 8.617974], [4.086747, 6.369423, 8.547802], [9.318524, -1.162295, 8.589168], [10.75577, 3.262615, 6.585064], [4.391221, 4.387396, 6.227607], [6.758748, 2.595204, 6.606616], [9.097513, 0.926771, 6.601026], [2.609612, 2.015467, 6.598101], [4.68464, -0.648336, 17.205046], [10.532368, 5.237249, 16.828996], [7.585927, -0.524314, 17.200826], [1.823094, -0.566716, 17.200996], [7.535376, 5.240028, 17.19491], [6.10145, 0.897248, 19.184667], [9.043438, -2.075967, 19.196844], [6.140714, 6.704661, 19.283514], [9.077514, 3.835974, 19.177293], [9.10369, 6.68914, 19.188894], [5.852753, 2.923621, 0.008037], [7.615424, 5.252737, 21.277578], [4.690591, -0.569181, 21.271532], [8.762332, 5.833022, 0.014892], [5.838746, 0.010098, 0.008635], [7.351768, 4.365595, 2.104529], [4.348932, -1.427825, 2.102819], [4.375549, 1.427424, 2.105668], [7.308202, -1.443029, 2.007037], [4.408731, 7.343086, 2.087136], [8.755563, 5.907826, 4.096122], [5.912921, 0.024838, 4.096639], [11.62669, 5.839174, 4.084795], [5.855534, 5.789841, 4.089992], [2.936761, 0.017591, 4.458651], [8.530308, 4.907244, 14.708338], [5.043899, 0.326798, 14.716168], [7.310879, -1.527696, 14.71376], [9.631635, -3.252372, 14.667808], [6.123694, 6.703925, 15.057481], [10.557032, 5.21534, 12.640322], [7.082942, 0.574902, 12.744763], [6.370008, 4.818122, 12.76688], [2.903967, -0.157468, 12.753912], [5.27381, -1.740722, 12.73144], [6.716546, 2.646434, 10.673041], [6.103849, 6.694567, 10.673534], [8.454045, 4.967441, 10.678866], [4.99021, 0.272994, 10.66835], [7.330515, -1.459681, 10.667136], [2.93772, -0.001608, 8.675702], [5.311073, -1.762712, 8.592603], [10.534281, 5.29336, 8.592398], [7.01121, 0.538218, 8.578819], [6.381427, 4.683123, 8.587195], [4.937581, 0.346409, 6.599069], [7.312373, -1.448317, 6.228358], [3.851149, 8.432909, 6.586731], [6.191422, 6.762799, 6.589167], [8.428801, 4.928349, 6.595914]]}, "relaxed_by_dft_angstrom": {"symbols": ["Au", "Au", "Au", "Au", "Au", "Au", "Au", "Au", "Au", "Au", "Au", "Au", "Au", "Au", "Au", "Au", "Au", "Au", "Au", "Au", "Au", "Au", "Au", "Au", "Au", "Au", "Au", "Au", "Au", "Au", "Au", "Ni", "Au", "Au", "Au", "Au", "Au", "Au", "Au", "Au", "Au", "Au", "Au", "Au", "Au", "Au", "Au", "Au", "Au", "Au", "Au", "Au", "Au", "Au", "Au", "Au", "Au", "Au", "Au", "Au", "Au", "Au", "Au", "Au", "Au", "Au", "Au", "Au", "Au", "Au", "Au", "Au", "Au", "Au", "Au", "Au", "Au", "Au", "Au", "Au", "Au", "Au", "Au", "Au", "Au", "Au", "Au", "Au", "Au", "Au", "Au", "Au", "Au", "Au", "Au", "Au", "Au", "Au", "Au", "Au"], "cell": [[8.748961, -2.91632, 0.0], [2.91632, 8.748961, 0.0], [1.749792, -0.583264, 21.268301]], "positions": [[10.52553, 2.279054, 17.174726], [4.678802, 2.346318, 16.821485], [4.673081, 5.301978, 17.191862], [7.659602, 2.340433, 17.187725], [10.451319, -0.589549, 17.185956], [11.931147, 3.812898, 19.177979], [6.126042, 3.749407, 19.191704], [9.062187, 0.880987, 19.275637], [3.243587, 0.925363, 19.18128], [3.268182, 3.778581, 19.176679], [0.017841, 0.007998, 0.008203], [10.531296, -0.574761, 21.27561], [10.523836, 2.346993, 21.26962], [2.928829, 2.918341, 0.012293], [2.918666, 5.840388, 0.006928], [1.519041, 1.452638, 2.101641], [10.180995, 1.488124, 2.10189], [10.204957, 4.344358, 2.103543], [4.391955, 4.38601, 2.005179], [7.325031, 1.510052, 2.092191], [2.926521, 2.99021, 4.094551], [2.993698, 5.85756, 4.089418], [5.795868, 2.921845, 4.095638], [8.777638, -0.041556, 4.095921], [8.759441, 2.929541, 4.462213], [2.711551, 1.985877, 14.700096], [10.884654, 3.23898, 14.657593], [4.338912, 4.405429, 14.652783], [6.662598, 2.706157, 14.700158], [9.064872, 0.875085, 15.057765], [4.680624, 2.309937, 12.641985], [4.085749, 6.406086, 12.67547], [9.392482, -1.120465, 12.749428], [8.732199, 2.8878, 12.719682], [11.07389, 1.203593, 12.715069], [9.660149, -3.24643, 10.694307], [9.064762, 0.871822, 10.651783], [2.636851, 2.031284, 10.673852], [10.853784, 3.207715, 10.678389], [4.383035, 4.425076, 10.719175], [8.77616, 2.931011, 8.686404], [2.401237, 4.075284, 8.587389], [4.694513, 2.383603, 8.617974], [4.086747, 6.369423, 8.547802], [9.318524, -1.162295, 8.589168], [10.75577, 3.262615, 6.585064], [4.391221, 4.387396, 6.227607], [6.758748, 2.595204, 6.606616], [9.097513, 0.926771, 6.601026], [2.609612, 2.015467, 6.598101], [4.68464, -0.648336, 17.205046], [10.532368, 5.237249, 16.828996], [7.585927, -0.524314, 17.200826], [1.823094, -0.566716, 17.200996], [7.535376, 5.240028, 17.19491], [6.10145, 0.897248, 19.184667], [9.043438, -2.075967, 19.196844], [6.140714, 6.704661, 19.283514], [9.077514, 3.835974, 19.177293], [9.10369, 6.68914, 19.188894], [5.852753, 2.923621, 0.008037], [7.615424, 5.252737, 21.277578], [4.690591, -0.569181, 21.271532], [8.762332, 5.833022, 0.014892], [5.838746, 0.010098, 0.008635], [7.351768, 4.365595, 2.104529], [4.348932, -1.427825, 2.102819], [4.375549, 1.427424, 2.105668], [7.308202, -1.443029, 2.007037], [4.408731, 7.343086, 2.087136], [8.755563, 5.907826, 4.096122], [5.912921, 0.024838, 4.096639], [11.62669, 5.839174, 4.084795], [5.855534, 5.789841, 4.089992], [2.936761, 0.017591, 4.458651], [8.530308, 4.907244, 14.708338], [5.043899, 0.326798, 14.716168], [7.310879, -1.527696, 14.71376], [9.631635, -3.252372, 14.667808], [6.123694, 6.703925, 15.057481], [10.557032, 5.21534, 12.640322], [7.082942, 0.574902, 12.744763], [6.370008, 4.818122, 12.76688], [2.903967, -0.157468, 12.753912], [5.27381, -1.740722, 12.73144], [6.716546, 2.646434, 10.673041], [6.103849, 6.694567, 10.673534], [8.454045, 4.967441, 10.678866], [4.99021, 0.272994, 10.66835], [7.330515, -1.459681, 10.667136], [2.93772, -0.001608, 8.675702], [5.311073, -1.762712, 8.592603], [10.534281, 5.29336, 8.592398], [7.01121, 0.538218, 8.578819], [6.381427, 4.683123, 8.587195], [4.937581, 0.346409, 6.599069], [7.312373, -1.448317, 6.228358], [3.851149, 8.432909, 6.586731], [6.191422, 6.762799, 6.589167], [8.428801, 4.928349, 6.595914]]}}, {"cell": "Σ5(100) twist boundary with one Ni", "site": "in place of one Au, 0.3 Å from site 1, with like sites only 2.70 Å apart, 9 neighbours at 2.55–2.81 Å and the next at 3.29", "energy_from_the_grain_eV": 0.049, "k_mesh": [4, 4, 2], "energy_eV": -1309028.2004121067, "stress_GPa": [[2.4634, -0.032, -0.2905], [-0.032, 2.3081, 0.1588], [-0.2905, 0.1588, 0.867]], "total_site_moment_bohr_magnetons": 0.0, "start_made_by": "relaxation in the learned potential PET-OMat", "start_angstrom": {"symbols": ["Au", "Au", "Au", "Au", "Au", "Au", "Au", "Au", "Au", "Au", "Au", "Au", "Au", "Au", "Au", "Au", "Au", "Au", "Au", "Au", "Au", "Au", "Au", "Au", "Au", "Au", "Au", "Au", "Au", "Au", "Au", "Au", "Au", "Au", "Au", "Au", "Au", "Au", "Au", "Au", "Au", "Au", "Au", "Au", "Au", "Au", "Au", "Au", "Au", "Au", "Au", "Au", "Au", "Au", "Au", "Au", "Au", "Au", "Au", "Au", "Au", "Au", "Au", "Au", "Au", "Au", "Au", "Au", "Au", "Au", "Au", "Au", "Au", "Au", "Au", "Ni", "Au", "Au", "Au", "Au", "Au", "Au", "Au", "Au", "Au", "Au", "Au", "Au", "Au", "Au", "Au", "Au", "Au", "Au", "Au", "Au", "Au", "Au", "Au", "Au"], "cell": [[8.748961, -2.91632, 0.0], [2.91632, 8.748961, 0.0], [1.749792, -0.583264, 21.268301]], "positions": [[10.777417, 2.118742, 17.090817], [4.733792, 2.2745, 16.901877], [4.934235, 5.196512, 17.21621], [7.810913, 2.214318, 17.175165], [10.583517, -0.719373, 17.256592], [12.086475, 3.70246, 19.148378], [6.333684, 3.681214, 19.181186], [9.204868, 0.821133, 19.269113], [3.39323, 0.787094, 19.1757], [3.427266, 3.686517, 19.18415], [0.136929, -0.07333, 0.014797], [10.648456, -0.654755, 21.26308], [10.645131, 2.272609, 21.254066], [3.053321, 2.847, -0.005849], [3.050003, 5.777532, -0.016508], [1.601938, 1.398439, 2.09383], [10.271375, 1.427836, 2.084475], [10.300254, 4.280981, 2.0816], [4.474274, 4.347349, 1.997526], [7.418934, 1.448537, 2.087854], [3.005458, 2.9438, 4.075595], [3.043479, 5.816161, 4.103247], [5.851068, 2.878256, 4.062], [8.852802, -0.088387, 4.103182], [8.779021, 2.908289, 4.446779], [2.592186, 2.056878, 14.679803], [10.496235, 3.415833, 14.737799], [4.067361, 4.469297, 14.776282], [6.610856, 2.971899, 14.859068], [9.000904, 0.836895, 15.037962], [4.619124, 2.444433, 12.701024], [3.963243, 6.507064, 12.787685], [9.200229, -1.073434, 12.78119], [8.562491, 3.013681, 12.744795], [10.886692, 1.282542, 12.749239], [9.525923, -3.120643, 10.675987], [8.932816, 0.944724, 10.693588], [2.530272, 2.125502, 10.696386], [10.692262, 3.294269, 10.670725], [4.257286, 4.465244, 10.696558], [8.690301, 2.978488, 8.669146], [2.302596, 4.13754, 8.588213], [4.598127, 2.437906, 8.592713], [3.986379, 6.441584, 8.591478], [9.222943, -1.083396, 8.59988], [10.706306, 3.30584, 6.56254], [4.36111, 4.395915, 6.233694], [6.70131, 2.64402, 6.612256], [9.011654, 0.965816, 6.595001], [2.518438, 2.061939, 6.586248], [4.873568, -0.808788, 17.124598], [10.604837, 5.192166, 16.914765], [7.772928, -0.628365, 17.234677], [1.955878, -0.674482, 17.161205], [7.745528, 5.054142, 16.953685], [6.223695, 0.811347, 19.157146], [9.17445, -2.192117, 19.232972], [6.310591, 6.619854, 19.243795], [9.243743, 3.735934, 19.114973], [9.203595, 6.584047, 19.170349], [5.975534, 2.854842, -0.002846], [7.740286, 5.171651, 21.267185], [4.805075, -0.650413, 21.261735], [8.871725, 5.747835, -0.001004], [5.94586, -0.057045, -0.014262], [7.438706, 4.310494, 2.097283], [4.43265, -1.484691, 2.091861], [4.463934, 1.370842, 2.076936], [7.38277, -1.483789, 1.996937], [4.503495, 7.281182, 2.10164], [8.839475, 5.861095, 4.070874], [5.957618, -0.011889, 4.101311], [11.681769, 5.797697, 4.067466], [5.939941, 5.739122, 4.112088], [2.943974, -0.001582, 4.446396], [8.355275, 5.054737, 14.465726], [4.923233, 0.469333, 14.739931], [6.998421, -1.553142, 14.83179], [9.499031, -3.100257, 14.770955], [6.170026, 6.671781, 15.025694], [10.361849, 5.342822, 12.675118], [6.970525, 0.675563, 12.840542], [6.278112, 4.823031, 12.766809], [2.798604, 0.014779, 12.742643], [5.115241, -1.650615, 12.749377], [6.608583, 2.721826, 10.665655], [6.024563, 6.779874, 10.664267], [8.340042, 5.05452, 10.634296], [4.891255, 0.379015, 10.706955], [7.190262, -1.367741, 10.679865], [2.869612, 0.074288, 8.685097], [5.229697, -1.679961, 8.564791], [10.432081, 5.357999, 8.570999], [6.913217, 0.612294, 8.599444], [6.285162, 4.753195, 8.576174], [4.879275, 0.398619, 6.564157], [7.279112, -1.436968, 6.226466], [3.787325, 8.484931, 6.617828], [6.09331, 6.815666, 6.592793], [8.339969, 4.973858, 6.575067]]}, "relaxed_by_dft_angstrom": {"symbols": ["Au", "Au", "Au", "Au", "Au", "Au", "Au", "Au", "Au", "Au", "Au", "Au", "Au", "Au", "Au", "Au", "Au", "Au", "Au", "Au", "Au", "Au", "Au", "Au", "Au", "Au", "Au", "Au", "Au", "Au", "Au", "Au", "Au", "Au", "Au", "Au", "Au", "Au", "Au", "Au", "Au", "Au", "Au", "Au", "Au", "Au", "Au", "Au", "Au", "Au", "Au", "Au", "Au", "Au", "Au", "Au", "Au", "Au", "Au", "Au", "Au", "Au", "Au", "Au", "Au", "Au", "Au", "Au", "Au", "Au", "Au", "Au", "Au", "Au", "Au", "Ni", "Au", "Au", "Au", "Au", "Au", "Au", "Au", "Au", "Au", "Au", "Au", "Au", "Au", "Au", "Au", "Au", "Au", "Au", "Au", "Au", "Au", "Au", "Au", "Au"], "cell": [[8.748961, -2.91632, 0.0], [2.91632, 8.748961, 0.0], [1.749792, -0.583264, 21.268301]], "positions": [[10.749693, 2.130014, 17.095962], [4.753365, 2.280881, 16.904544], [4.902609, 5.21995, 17.223491], [7.80497, 2.225951, 17.182675], [10.579985, -0.706557, 17.251757], [12.067199, 3.713186, 19.152653], [6.312566, 3.685422, 19.186473], [9.199925, 0.823666, 19.271787], [3.390504, 0.800187, 19.174694], [3.417544, 3.695561, 19.189644], [0.139088, -0.077363, 0.005859], [10.648004, -0.655795, 21.262007], [10.638554, 2.273559, 21.25911], [3.05096, 2.846188, 0.001071], [3.047476, 5.778599, -0.011851], [1.605448, 1.391253, 2.094174], [10.277332, 1.425197, 2.082537], [10.301556, 4.27741, 2.083086], [4.483289, 4.339927, 1.999248], [7.422156, 1.443198, 2.09024], [3.008318, 2.943632, 4.072241], [3.04684, 5.813396, 4.101445], [5.850677, 2.869363, 4.065941], [8.85761, -0.089741, 4.100505], [8.784009, 2.907803, 4.447386], [2.593416, 2.048343, 14.684208], [10.523634, 3.426078, 14.730536], [4.075724, 4.448815, 14.780678], [6.628997, 2.937963, 14.839505], [8.990824, 0.845126, 15.031075], [4.611548, 2.447376, 12.691627], [3.979672, 6.492467, 12.786463], [9.205104, -1.070079, 12.782568], [8.573457, 3.009484, 12.741268], [10.886306, 1.281659, 12.747481], [9.521917, -3.121622, 10.677108], [8.93145, 0.945599, 10.681402], [2.527139, 2.127992, 10.690465], [10.696159, 3.295183, 10.67276], [4.265124, 4.463331, 10.690686], [8.685547, 2.984554, 8.669439], [2.295018, 4.141795, 8.5872], [4.593235, 2.443828, 8.580613], [3.987267, 6.443272, 8.593738], [9.219571, -1.083432, 8.593471], [10.710855, 3.30786, 6.564454], [4.360974, 4.398855, 6.231999], [6.706101, 2.645197, 6.609417], [9.013407, 0.970163, 6.591308], [2.515044, 2.06484, 6.581045], [4.870772, -0.798594, 17.124639], [10.59872, 5.19599, 16.914012], [7.767708, -0.610379, 17.226142], [1.96347, -0.662795, 17.167258], [7.715545, 5.069077, 16.953218], [6.219182, 0.81229, 19.163709], [9.169253, -2.182939, 19.225196], [6.310299, 6.622819, 19.245688], [9.22051, 3.751329, 19.120394], [9.207094, 6.590027, 19.168587], [5.972737, 2.853013, -6e-06], [7.738081, 5.173955, 21.27125], [4.803925, -0.650996, 21.264035], [8.873288, 5.747118, -0.000749], [5.947593, -0.057183, -0.010998], [7.44216, 4.304528, 2.101377], [4.443024, -1.492244, 2.08924], [4.465137, 1.363207, 2.080286], [7.394909, -1.494601, 1.991692], [4.508232, 7.276017, 2.102522], [8.844258, 5.858006, 4.072967], [5.962876, -0.019843, 4.097938], [11.684804, 5.791812, 4.068085], [5.944872, 5.73619, 4.112592], [2.949512, -0.004974, 4.445605], [8.375586, 5.025939, 14.492249], [4.927709, 0.471698, 14.732033], [6.994702, -1.572019, 14.832444], [9.510026, -3.102455, 14.768113], [6.163923, 6.666645, 15.02989], [10.363976, 5.344912, 12.675439], [6.970673, 0.667544, 12.8319], [6.29943, 4.818716, 12.782049], [2.802788, 0.016432, 12.73653], [5.106886, -1.665306, 12.762949], [6.605838, 2.714574, 10.661798], [6.023735, 6.779954, 10.665803], [8.341486, 5.052993, 10.641132], [4.889052, 0.376273, 10.703246], [7.189784, -1.366299, 10.681988], [2.861944, 0.081107, 8.682753], [5.218392, -1.677657, 8.573575], [10.431009, 5.364936, 8.569909], [6.908608, 0.608994, 8.591074], [6.284192, 4.751993, 8.576078], [4.879445, 0.400977, 6.560517], [7.28098, -1.434524, 6.226374], [3.791549, 8.48063, 6.613849], [6.097373, 6.816515, 6.593751], [8.346072, 4.978872, 6.581009]]}}, {"cell": "Σ5(100) twist boundary with one Ni", "site": "interstitial, 9 neighbours at 2.48–2.75 Å and the next at 3.47", "energy_from_the_grain_eV": 0.217, "k_mesh": [4, 4, 2], "energy_eV": -1322191.538841064, "stress_GPa": [[0.7911, -0.0441, -0.3124], [-0.0441, 0.7372, 0.1537], [-0.3124, 0.1537, -0.4424]], "total_site_moment_bohr_magnetons": 0.0, "start_made_by": "relaxation in the learned potential PET-OMat", "start_angstrom": {"symbols": ["Au", "Au", "Au", "Au", "Au", "Au", "Au", "Au", "Au", "Au", "Au", "Au", "Au", "Au", "Au", "Au", "Au", "Au", "Au", "Au", "Au", "Au", "Au", "Au", "Au", "Au", "Au", "Au", "Au", "Au", "Au", "Au", "Au", "Au", "Au", "Au", "Au", "Au", "Au", "Au", "Au", "Au", "Au", "Au", "Au", "Au", "Au", "Au", "Au", "Au", "Au", "Au", "Au", "Au", "Au", "Au", "Au", "Au", "Au", "Au", "Au", "Au", "Au", "Au", "Au", "Au", "Au", "Au", "Au", "Au", "Au", "Au", "Au", "Au", "Au", "Au", "Au", "Au", "Au", "Au", "Au", "Au", "Au", "Au", "Au", "Au", "Au", "Au", "Au", "Au", "Au", "Au", "Au", "Au", "Au", "Au", "Au", "Au", "Au", "Au", "Ni"], "cell": [[8.748961, -2.91632, 0.0], [2.91632, 8.748961, 0.0], [1.749792, -0.583264, 21.268301]], "positions": [[10.765981, 2.153237, 17.138087], [4.677364, 2.213636, 16.882759], [4.896306, 5.114979, 17.280964], [7.871674, 2.311302, 17.266104], [10.63041, -0.69985, 17.273894], [12.107159, 3.710793, 19.17623], [6.317901, 3.674025, 19.278747], [9.229347, 0.821873, 19.308559], [3.418866, 0.792303, 19.207636], [3.41213, 3.682925, 19.234686], [0.165918, -0.074546, 0.045268], [10.673645, -0.650791, 21.300088], [10.664944, 2.281128, 21.290931], [3.068481, 2.840499, 0.027286], [3.056051, 5.777389, 0.015966], [1.632748, 1.398824, 2.109392], [10.291198, 1.432544, 2.107593], [10.323121, 4.281128, 2.099462], [4.494477, 4.352521, 2.010322], [7.444994, 1.449384, 2.106312], [3.038469, 2.95032, 4.073956], [3.082213, 5.820053, 4.100204], [5.871823, 2.887462, 4.054736], [8.889463, -0.101825, 4.108927], [8.791714, 2.913143, 4.421728], [2.398099, 2.054095, 14.612563], [10.639123, 3.350303, 14.689271], [3.978391, 4.369612, 14.831202], [6.548234, 3.172649, 14.939525], [9.062279, 0.955742, 15.046903], [4.567033, 2.435122, 12.742854], [4.010599, 6.43102, 12.690608], [9.145241, -1.023473, 12.630841], [8.570907, 2.955085, 12.755509], [10.910965, 1.263075, 12.673287], [9.485, -3.148699, 10.506985], [8.883356, 0.975378, 10.652437], [2.489624, 2.171832, 10.593624], [10.707647, 3.253273, 10.611301], [4.289621, 4.433192, 10.644175], [8.678534, 2.986473, 8.645462], [2.297021, 4.145562, 8.526608], [4.592444, 2.449394, 8.566206], [4.005916, 6.402222, 8.523298], [9.179774, -1.059934, 8.529839], [10.700555, 3.310835, 6.524629], [4.37398, 4.400328, 6.223234], [6.690559, 2.654392, 6.598693], [8.989199, 0.995523, 6.56961], [2.487934, 2.064238, 6.556091], [4.882232, -0.754183, 17.176183], [10.644221, 5.145345, 16.891812], [7.846645, -0.749885, 17.34349], [1.960254, -0.678492, 17.182389], [7.728921, 5.153683, 17.234673], [6.27085, 0.827806, 19.180284], [9.23331, -2.203679, 19.278396], [6.288638, 6.636305, 19.279983], [9.285635, 3.75406, 19.206297], [9.221285, 6.607734, 19.250137], [5.998571, 2.857386, 0.038216], [7.755579, 5.192311, 21.311153], [4.828343, -0.63593, 21.282844], [8.902172, 5.763603, 0.041423], [5.975443, -0.048764, 0.011819], [7.462246, 4.319993, 2.109291], [4.458322, -1.467843, 2.114703], [4.49194, 1.371306, 2.094517], [7.413062, -1.477165, 2.010637], [4.532113, 7.281244, 2.10932], [8.873424, 5.874474, 4.065987], [5.994579, -0.001051, 4.111525], [11.707552, 5.793878, 4.061407], [5.97657, 5.739679, 4.116324], [2.961285, 0.001182, 4.433967], [8.480425, 5.161564, 14.633712], [4.377154, 0.144977, 14.620609], [7.358214, -1.495971, 14.740694], [9.610663, -3.245074, 14.701742], [5.954003, 6.486392, 15.05655], [10.461018, 5.303941, 12.587932], [6.827467, 0.73684, 13.019906], [6.317182, 4.818816, 12.69888], [2.670515, 0.058708, 12.492985], [5.17182, -1.636394, 12.631331], [6.602296, 2.705004, 10.705804], [6.051459, 6.761395, 10.58394], [8.379292, 5.026653, 10.624892], [4.88785, 0.421342, 10.682123], [7.179043, -1.347045, 10.618244], [2.87975, 0.08848, 8.645196], [5.234107, -1.673952, 8.538472], [10.405629, 5.344998, 8.510397], [6.884863, 0.639932, 8.579095], [6.318501, 4.736832, 8.563303], [4.870159, 0.420703, 6.541795], [7.285218, -1.436572, 6.218288], [3.795235, 8.471563, 6.603575], [6.111817, 6.827744, 6.580449], [8.32841, 4.975476, 6.542249], [6.534756, 0.749818, 15.741267]]}, "relaxed_by_dft_angstrom": {"symbols": ["Au", "Au", "Au", "Au", "Au", "Au", "Au", "Au", "Au", "Au", "Au", "Au", "Au", "Au", "Au", "Au", "Au", "Au", "Au", "Au", "Au", "Au", "Au", "Au", "Au", "Au", "Au", "Au", "Au", "Au", "Au", "Au", "Au", "Au", "Au", "Au", "Au", "Au", "Au", "Au", "Au", "Au", "Au", "Au", "Au", "Au", "Au", "Au", "Au", "Au", "Au", "Au", "Au", "Au", "Au", "Au", "Au", "Au", "Au", "Au", "Au", "Au", "Au", "Au", "Au", "Au", "Au", "Au", "Au", "Au", "Au", "Au", "Au", "Au", "Au", "Au", "Au", "Au", "Au", "Au", "Au", "Au", "Au", "Au", "Au", "Au", "Au", "Au", "Au", "Au", "Au", "Au", "Au", "Au", "Au", "Au", "Au", "Au", "Au", "Au", "Ni"], "cell": [[8.748961, -2.91632, 0.0], [2.91632, 8.748961, 0.0], [1.749792, -0.583264, 21.268301]], "positions": [[10.742731, 2.154788, 17.13938], [4.695852, 2.226322, 16.898913], [4.873528, 5.145391, 17.280378], [7.8525, 2.322985, 17.260275], [10.622613, -0.700694, 17.264119], [12.092868, 3.713438, 19.187509], [6.304145, 3.684218, 19.276552], [9.220787, 0.824127, 19.299639], [3.407312, 0.80419, 19.21062], [3.409455, 3.687359, 19.23277], [0.164307, -0.077991, 0.045773], [10.670745, -0.650455, 21.295104], [10.657996, 2.278478, 21.288534], [3.066158, 2.843349, 0.03064], [3.056436, 5.779692, 0.022384], [1.633967, 1.392818, 2.110921], [10.299234, 1.427389, 2.104185], [10.323643, 4.275179, 2.100391], [4.50544, 4.349022, 2.007673], [7.453498, 1.446451, 2.109469], [3.041803, 2.948793, 4.069482], [3.083572, 5.815949, 4.102713], [5.870161, 2.876547, 4.052848], [8.895517, -0.102387, 4.11209], [8.797077, 2.909175, 4.422292], [2.417906, 2.063869, 14.61806], [10.665735, 3.356914, 14.688406], [4.003817, 4.367344, 14.821113], [6.548246, 3.137923, 14.904429], [9.055866, 0.965798, 15.038865], [4.571824, 2.428836, 12.719045], [4.010291, 6.43247, 12.69513], [9.16659, -1.040211, 12.63396], [8.583745, 2.960535, 12.739705], [10.908944, 1.263525, 12.674418], [9.484662, -3.154124, 10.522021], [8.882707, 0.967431, 10.653962], [2.500596, 2.165799, 10.601107], [10.696744, 3.257336, 10.614159], [4.285586, 4.433469, 10.641984], [8.66979, 2.989553, 8.644557], [2.292303, 4.145923, 8.534592], [4.592217, 2.450169, 8.549439], [3.996978, 6.406675, 8.533968], [9.18774, -1.065005, 8.53998], [10.698261, 3.315898, 6.530808], [4.373104, 4.399643, 6.222814], [6.697203, 2.642395, 6.590415], [9.000964, 0.994362, 6.575423], [2.495836, 2.065481, 6.554619], [4.878282, -0.741349, 17.179119], [10.64338, 5.150021, 16.896458], [7.838937, -0.727093, 17.330291], [1.954667, -0.672915, 17.193119], [7.70896, 5.170333, 17.235538], [6.261654, 0.8305, 19.196046], [9.219528, -2.195442, 19.274826], [6.288923, 6.645565, 19.284994], [9.271138, 3.75979, 19.201357], [9.226246, 6.612766, 19.245881], [5.998334, 2.854906, 0.035598], [7.75857, 5.193521, 21.306303], [4.825112, -0.638714, 21.287172], [8.903892, 5.762005, 0.043631], [5.978589, -0.05129, 0.017179], [7.466094, 4.314327, 2.110672], [4.467722, -1.476436, 2.112877], [4.492252, 1.364844, 2.090635], [7.426585, -1.483801, 2.012773], [4.538357, 7.277852, 2.119187], [8.879776, 5.871198, 4.066863], [6.001101, -0.006785, 4.106004], [11.707963, 5.787423, 4.067229], [5.981548, 5.732429, 4.116688], [2.967705, -0.00503, 4.431403], [8.484299, 5.132432, 14.645521], [4.399693, 0.174808, 14.624547], [7.33638, -1.50481, 14.73581], [9.610036, -3.218791, 14.709698], [5.969579, 6.505498, 15.063198], [10.452662, 5.308439, 12.591064], [6.85058, 0.726446, 13.00306], [6.315411, 4.819998, 12.701184], [2.681534, 0.04639, 12.509001], [5.157875, -1.641066, 12.643493], [6.599683, 2.698343, 10.689976], [6.044945, 6.76048, 10.586337], [8.370224, 5.030608, 10.624475], [4.890375, 0.408795, 10.671105], [7.178717, -1.352063, 10.625287], [2.872208, 0.09148, 8.64601], [5.224146, -1.67411, 8.539662], [10.400799, 5.353411, 8.508491], [6.889261, 0.629555, 8.572694], [6.307882, 4.735389, 8.557916], [4.871764, 0.41233, 6.537539], [7.285695, -1.435157, 6.223246], [3.796733, 8.473533, 6.605702], [6.103845, 6.826285, 6.581991], [8.319516, 4.975795, 6.541064], [6.540315, 0.740073, 15.737248]]}}], "run_times": ["r²SCAN equation of state in the DFT code (1 atoms): 14 s on 16 vCPUs (Intel Xeon).", "vibrations with the learned potential PET-OMat (108 atoms): 68 s on 16 vCPUs (Intel Xeon).", "search for sites, and vibrations, with the learned potential PET-OMat, 4 runs (96 to 108 atoms): 106 to 262 s each on 16 vCPUs (AMD EPYC).", "r²SCAN relaxation, 8 runs (96 to 108 atoms): 155 to 554 s each on 16 vCPUs (AMD EPYC, Intel Xeon).", "search for the boundary's structure with the learned potential PET-OMat, 3 runs (96 to 100 atoms): 54 to 71 s each on 16 vCPUs (AMD EPYC, Intel Xeon).", "r²SCAN relaxation, 8 runs (96 to 101 atoms): 173 to 1,166 s each on 60 vCPUs (AMD EPYC, Intel Xeon)."]}